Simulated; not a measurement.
{"material": "Pt in W at 800 K", "family": "solutes at the grain boundaries of liners, plugs and other chip metals", "design": {"metal": "W", "solute": "Pt", "kelvin": 800}, "subject": "A solute's segregation to high-angle grain boundaries of a metal", "method": "The DFT code: r²SCAN with PAW at 420 eV and Gaussian smearing of 0.2 eV, extrapolated to none, with spin where the host is Co, and a starting spin on solutes that may keep one. One solute lies in a crystal of 96 to 128 atoms, or at one of three high-angle boundaries in a periodic bicrystal of 80 to 112. The learned potential PET-OMat (or PET-MAD, for Ti, and for O and F in Co, Mo and W) picks up to four sites at each, and DFT relaxes them. The boundaries' widths, the harmonic vibrations and the thermal expansion come from such a potential. White and Coghlan's isotherm combines the sites. Each energy is corrected, from DFT's stress, for the strain that the cell would release if the grain could swell or the boundary widen. The boundary's stiffness is the potential's.", "check_against_measurements": {"summary": "No usable free energy of one solute was found measured in any of these metals, so the checks are on others. On fourteen pairs in Cu, Ni, Al, Pt and Nb, the change between two solutes was 0.28 eV off, against 0.46 for predicting no change, and on ten in Fe it was 0.55 against 0.35, mostly since P and S were 1.1 and 0.7 eV too strong, with nearly every large change in the right direction. The measured values were about 0.6 of ours, so the error grows with the strength. Four pairs in hcp metals were checked, which is too few for a verdict. Ca and Y in Mg (−0.37 and −0.25 eV) were near the −0.32 and −0.27 that we derived from single boundaries' profiles (Mouhib 2024, whose own value from the peak is about −0.16, and Robson 2016). Co and Cr in Zr were too strong by 1.2 and 0.5 eV, against tracer diffusion's −0.07 and 0 (Corvalán Moya 2007), and the cause is unchecked. In an as-grown Ru film, which needn't be at equilibrium, one impurity that segregates in our calculation wasn't enriched at the boundaries (Wang and co-workers). Nothing checks the deepest site or the added volume, and the clean boundaries' energies, which the reports print, failed a check against hot metals, by threefold in W and Mo.", "properties": {"free energy of segregation to the boundaries": {"bar": "unchecked", "least_change_taken_as_resolved": "0.7 eV"}}, "failed": {"a clean boundary's energy": "an error in a change of 0.60 in the logarithm, against a bar of 0.30 and 0.50 for predicting no change"}}, "limits": "Three ordered boundaries stand for a polycrystal's. The sites fill independently, so solutes neither attract nor repel one another, beyond their own images 5 to 10 Å away. Whether the solute would dissolve or precipitate isn't tested. A site is set aside if the boundary rebuilds around it and stays so without the solute. In the small cell one grain can slide about 1 Å towards a solute. Such sites are kept, and their number is rough. A solute with no preference comes out near −0.05 eV, since the sites that are counted can make several monolayers. The boundaries in Ti, hcp Co and Au include twins or other boundaries of low energy, since some that are more general rebuild in the potential. r²SCAN in the DFT code gives hcp Co a fault of −75 mJ/m², against a measured 27 (Korner 1983), and magnetises Pd, which is held nonmagnetic here. The causes are unchecked. A solute with spin starts from one state in each cell, and no lower one is sought. In test cells of non-magnetic metals, of which only Cu's had a grain boundary, other starts lowered none by more than 0.13 eV, except Co in Au (0.7 eV). At the twist boundaries of Ti and hcp Co, the k-mesh lacks some of the cell's symmetry along its long axis, which the DFT code may warn of. The effect wasn't measured.", "values": [{"property": "volume that one dissolved atom adds", "value": -0.262, "unit": "Å³"}, {"property": "free energy of segregation to the boundaries", "value": -1.655, "unit": "eV"}, {"property": "segregation energy at the deepest site that was calculated", "value": -2.245, "unit": "eV"}], "free_energy_of_segregation_eV_by_kelvin": {"400": -1.743, "500": -1.729, "600": -1.71, "700": -1.685, "800": -1.655, "900": -1.623}, "report": "W is bcc here, with a = 3.169 Å and a bulk modulus of 320 GPa.\nIn the grain, Pt (in place of one W, 14 neighbours at 2.78–3.13 Å and the next at 4.48) changes the volume by -0.26 Å³, or -2% of one W atom's. The learned potential PET-OMat relaxed that cell, and r²SCAN relaxed it further.\nThe energy to move one Pt from the grain to each site, without vibrations, so that a negative one attracts it. The learned potential PET-OMat picked and first relaxed these sites, and r²SCAN in the DFT code relaxed them further wherever its forces asked for that. A site's number names a place in that clean boundary, and is the same for every solute in this metal. Its count can take in other sites that are nearly alike.\n  Σ3(111) tilt, clean 2.58 J/m² at 0 K:\n    -1.80 eV, counted as 11.5 sites/nm² (in place of one W, 0.1 Å from site 1, with like sites only 2.49 Å apart, 11 neighbours at 2.52–2.96 Å and the next at 4.21)\n    -1.68 eV, counted as 5.7 sites/nm² (in place of one W, 0.0 Å from site 3, 14 neighbours at 2.89–3.24 Å and the next at 4.48)\n  Σ5(310) tilt, clean 2.38 J/m² at 0 K:\n    -1.36 eV, counted as 12.6 sites/nm² (in place of one W, 0.2 Å from site 1, with like sites only 2.57 Å apart, 12 neighbours at 2.56–3.28 Å and the next at 3.65)\n    -1.12 eV, counted as 6.3 sites/nm² (in place of one W, 0.3 Å from site 2, 14 neighbours at 2.64–3.45 Å and the next at 4.08)\n  Σ5(210) tilt, clean 2.93 J/m² at 0 K:\n    -2.25 eV, counted as 4.5 sites/nm² (in place of one W, 0.1 Å from site 4, 12 neighbours at 2.56–3.19 Å and the next at 4.09)\n    -2.20 eV, counted as 4.5 sites/nm² (in place of one W, 0.1 Å from site 1, 12 neighbours at 2.55–3.19 Å and the next at 4.07)\n    -1.70 eV, counted as 4.5 sites/nm² (in place of one W, 0.2 Å from site 10, with like sites only 2.83 Å apart, 14 neighbours at 2.73–3.41 Å and the next at 4.25)\n    Sites set aside, since the metal stayed rebuilt in the potential once the solute was gone: 4.\nTo the three boundaries together, at 800 K and a quarter of a monolayer, the free energy of segregation is -1.66 eV. It would be -1.86 without the vibrations and thermal expansion, which are the learned potential's, on the structures that it relaxed.", "cells": [{"cell": "clean grain", "k_mesh": [6, 6, 6], "energy_eV": -1330853.9643856292, "stress_GPa": [[0.0317, 0.0, -0.0], [0.0, 0.0317, 0.0], [-0.0, 0.0, 0.0317]], "total_site_moment_bohr_magnetons": 0.0, "start_made_by": "the ideal lattice", "start_angstrom": {"symbols": ["W", "W", "W", "W", "W", "W", "W", "W", "W", "W", "W", "W", "W", "W", "W", "W", "W", "W", "W", "W", "W", "W", "W", "W", "W", "W", "W", "W", "W", "W", "W", "W", "W", "W", "W", "W", "W", "W", "W", "W", "W", "W", "W", "W", "W", "W", "W", "W", "W", "W", "W", "W", "W", "W", "W", "W", "W", "W", "W", "W", "W", "W", "W", "W", "W", "W", "W", "W", "W", "W", "W", "W", "W", "W", "W", "W", "W", "W", "W", "W", "W", "W", "W", "W", "W", "W", "W", "W", "W", "W", "W", "W", "W", "W", "W", "W", "W", "W", "W", "W", "W", "W", "W", "W", "W", "W", "W", "W", "W", "W", "W", "W", "W", "W", "W", "W", "W", "W", "W", "W", "W", "W", "W", "W", "W", "W", "W", "W"], "cell": [[12.6752, 0.0, 0.0], [0.0, 12.6752, 0.0], [0.0, 0.0, 12.6752]], "positions": [[0.0, 0.0, 0.0], [1.5844, 1.5844, 1.5844], [0.0, 0.0, 3.1688], [1.5844, 1.5844, 4.7532], [0.0, 0.0, 6.3376], [1.5844, 1.5844, 7.922], [0.0, 0.0, 9.5064], [1.5844, 1.5844, 11.0908], [0.0, 3.1688, 0.0], [1.5844, 4.7532, 1.5844], [0.0, 3.1688, 3.1688], [1.5844, 4.7532, 4.7532], [0.0, 3.1688, 6.3376], [1.5844, 4.7532, 7.922], [0.0, 3.1688, 9.5064], [1.5844, 4.7532, 11.0908], [0.0, 6.3376, 0.0], [1.5844, 7.922, 1.5844], [0.0, 6.3376, 3.1688], [1.5844, 7.922, 4.7532], [0.0, 6.3376, 6.3376], [1.5844, 7.922, 7.922], [0.0, 6.3376, 9.5064], [1.5844, 7.922, 11.0908], [0.0, 9.5064, 0.0], [1.5844, 11.0908, 1.5844], [0.0, 9.5064, 3.1688], [1.5844, 11.0908, 4.7532], [0.0, 9.5064, 6.3376], [1.5844, 11.0908, 7.922], [0.0, 9.5064, 9.5064], [1.5844, 11.0908, 11.0908], [3.1688, 0.0, 0.0], [4.7532, 1.5844, 1.5844], [3.1688, 0.0, 3.1688], [4.7532, 1.5844, 4.7532], [3.1688, 0.0, 6.3376], [4.7532, 1.5844, 7.922], [3.1688, 0.0, 9.5064], [4.7532, 1.5844, 11.0908], [3.1688, 3.1688, 0.0], [4.7532, 4.7532, 1.5844], [3.1688, 3.1688, 3.1688], [4.7532, 4.7532, 4.7532], [3.1688, 3.1688, 6.3376], [4.7532, 4.7532, 7.922], [3.1688, 3.1688, 9.5064], [4.7532, 4.7532, 11.0908], [3.1688, 6.3376, 0.0], [4.7532, 7.922, 1.5844], [3.1688, 6.3376, 3.1688], [4.7532, 7.922, 4.7532], [3.1688, 6.3376, 6.3376], [4.7532, 7.922, 7.922], [3.1688, 6.3376, 9.5064], [4.7532, 7.922, 11.0908], [3.1688, 9.5064, 0.0], [4.7532, 11.0908, 1.5844], [3.1688, 9.5064, 3.1688], [4.7532, 11.0908, 4.7532], [3.1688, 9.5064, 6.3376], [4.7532, 11.0908, 7.922], [3.1688, 9.5064, 9.5064], [4.7532, 11.0908, 11.0908], [6.3376, 0.0, 0.0], [7.922, 1.5844, 1.5844], [6.3376, 0.0, 3.1688], [7.922, 1.5844, 4.7532], [6.3376, 0.0, 6.3376], [7.922, 1.5844, 7.922], [6.3376, 0.0, 9.5064], [7.922, 1.5844, 11.0908], [6.3376, 3.1688, 0.0], [7.922, 4.7532, 1.5844], [6.3376, 3.1688, 3.1688], [7.922, 4.7532, 4.7532], [6.3376, 3.1688, 6.3376], [7.922, 4.7532, 7.922], [6.3376, 3.1688, 9.5064], [7.922, 4.7532, 11.0908], [6.3376, 6.3376, 0.0], [7.922, 7.922, 1.5844], [6.3376, 6.3376, 3.1688], [7.922, 7.922, 4.7532], [6.3376, 6.3376, 6.3376], [7.922, 7.922, 7.922], [6.3376, 6.3376, 9.5064], [7.922, 7.922, 11.0908], [6.3376, 9.5064, 0.0], [7.922, 11.0908, 1.5844], [6.3376, 9.5064, 3.1688], [7.922, 11.0908, 4.7532], [6.3376, 9.5064, 6.3376], [7.922, 11.0908, 7.922], [6.3376, 9.5064, 9.5064], [7.922, 11.0908, 11.0908], [9.5064, 0.0, 0.0], [11.0908, 1.5844, 1.5844], [9.5064, 0.0, 3.1688], [11.0908, 1.5844, 4.7532], [9.5064, 0.0, 6.3376], [11.0908, 1.5844, 7.922], [9.5064, 0.0, 9.5064], [11.0908, 1.5844, 11.0908], [9.5064, 3.1688, 0.0], [11.0908, 4.7532, 1.5844], [9.5064, 3.1688, 3.1688], [11.0908, 4.7532, 4.7532], [9.5064, 3.1688, 6.3376], [11.0908, 4.7532, 7.922], [9.5064, 3.1688, 9.5064], [11.0908, 4.7532, 11.0908], [9.5064, 6.3376, 0.0], [11.0908, 7.922, 1.5844], [9.5064, 6.3376, 3.1688], [11.0908, 7.922, 4.7532], [9.5064, 6.3376, 6.3376], [11.0908, 7.922, 7.922], [9.5064, 6.3376, 9.5064], [11.0908, 7.922, 11.0908], [9.5064, 9.5064, 0.0], [11.0908, 11.0908, 1.5844], [9.5064, 9.5064, 3.1688], [11.0908, 11.0908, 4.7532], [9.5064, 9.5064, 6.3376], [11.0908, 11.0908, 7.922], [9.5064, 9.5064, 9.5064], [11.0908, 11.0908, 11.0908]]}, "relaxed_by_dft_angstrom": {"symbols": ["W", "W", "W", "W", "W", "W", "W", "W", "W", "W", "W", "W", "W", "W", "W", "W", "W", "W", "W", "W", "W", "W", "W", "W", "W", "W", "W", "W", "W", "W", "W", "W", "W", "W", "W", "W", "W", "W", "W", "W", "W", "W", "W", "W", "W", "W", "W", "W", "W", "W", "W", "W", "W", "W", "W", "W", "W", "W", "W", "W", "W", "W", "W", "W", "W", "W", "W", "W", "W", "W", "W", "W", "W", "W", "W", "W", "W", "W", "W", "W", "W", "W", "W", "W", "W", "W", "W", "W", "W", "W", "W", "W", "W", "W", "W", "W", "W", "W", "W", "W", "W", "W", "W", "W", "W", "W", "W", "W", "W", "W", "W", "W", "W", "W", "W", "W", "W", "W", "W", "W", "W", "W", "W", "W", "W", "W", "W", "W"], "cell": [[12.6752, 0.0, 0.0], [0.0, 12.6752, 0.0], [0.0, 0.0, 12.6752]], "positions": [[-0.0, -0.0, -0.0], [1.5844, 1.5844, 1.5844], [-0.0, -0.0, 3.1688], [1.5844, 1.5844, 4.7532], [-0.0, -0.0, 6.3376], [1.5844, 1.5844, 7.922], [-0.0, -0.0, 9.5064], [1.5844, 1.5844, 11.0908], [-0.0, 3.1688, -0.0], [1.5844, 4.7532, 1.5844], [-0.0, 3.1688, 3.1688], [1.5844, 4.7532, 4.7532], [-0.0, 3.1688, 6.3376], [1.5844, 4.7532, 7.922], [-0.0, 3.1688, 9.5064], [1.5844, 4.7532, 11.0908], [-0.0, 6.3376, -0.0], [1.5844, 7.922, 1.5844], [-0.0, 6.3376, 3.1688], [1.5844, 7.922, 4.7532], [-0.0, 6.3376, 6.3376], [1.5844, 7.922, 7.922], [-0.0, 6.3376, 9.5064], [1.5844, 7.922, 11.0908], [-0.0, 9.5064, -0.0], [1.5844, 11.0908, 1.5844], [-0.0, 9.5064, 3.1688], [1.5844, 11.0908, 4.7532], [-0.0, 9.5064, 6.3376], [1.5844, 11.0908, 7.922], [-0.0, 9.5064, 9.5064], [1.5844, 11.0908, 11.0908], [3.1688, -0.0, -0.0], [4.7532, 1.5844, 1.5844], [3.1688, -0.0, 3.1688], [4.7532, 1.5844, 4.7532], [3.1688, -0.0, 6.3376], [4.7532, 1.5844, 7.922], [3.1688, -0.0, 9.5064], [4.7532, 1.5844, 11.0908], [3.1688, 3.1688, -0.0], [4.7532, 4.7532, 1.5844], [3.1688, 3.1688, 3.1688], [4.7532, 4.7532, 4.7532], [3.1688, 3.1688, 6.3376], [4.7532, 4.7532, 7.922], [3.1688, 3.1688, 9.5064], [4.7532, 4.7532, 11.0908], [3.1688, 6.3376, -0.0], [4.7532, 7.922, 1.5844], [3.1688, 6.3376, 3.1688], [4.7532, 7.922, 4.7532], [3.1688, 6.3376, 6.3376], [4.7532, 7.922, 7.922], [3.1688, 6.3376, 9.5064], [4.7532, 7.922, 11.0908], [3.1688, 9.5064, -0.0], [4.7532, 11.0908, 1.5844], [3.1688, 9.5064, 3.1688], [4.7532, 11.0908, 4.7532], [3.1688, 9.5064, 6.3376], [4.7532, 11.0908, 7.922], [3.1688, 9.5064, 9.5064], [4.7532, 11.0908, 11.0908], [6.3376, -0.0, -0.0], [7.922, 1.5844, 1.5844], [6.3376, -0.0, 3.1688], [7.922, 1.5844, 4.7532], [6.3376, -0.0, 6.3376], [7.922, 1.5844, 7.922], [6.3376, -0.0, 9.5064], [7.922, 1.5844, 11.0908], [6.3376, 3.1688, -0.0], [7.922, 4.7532, 1.5844], [6.3376, 3.1688, 3.1688], [7.922, 4.7532, 4.7532], [6.3376, 3.1688, 6.3376], [7.922, 4.7532, 7.922], [6.3376, 3.1688, 9.5064], [7.922, 4.7532, 11.0908], [6.3376, 6.3376, -0.0], [7.922, 7.922, 1.5844], [6.3376, 6.3376, 3.1688], [7.922, 7.922, 4.7532], [6.3376, 6.3376, 6.3376], [7.922, 7.922, 7.922], [6.3376, 6.3376, 9.5064], [7.922, 7.922, 11.0908], [6.3376, 9.5064, -0.0], [7.922, 11.0908, 1.5844], [6.3376, 9.5064, 3.1688], [7.922, 11.0908, 4.7532], [6.3376, 9.5064, 6.3376], [7.922, 11.0908, 7.922], [6.3376, 9.5064, 9.5064], [7.922, 11.0908, 11.0908], [9.5064, -0.0, -0.0], [11.0908, 1.5844, 1.5844], [9.5064, -0.0, 3.1688], [11.0908, 1.5844, 4.7532], [9.5064, -0.0, 6.3376], [11.0908, 1.5844, 7.922], [9.5064, -0.0, 9.5064], [11.0908, 1.5844, 11.0908], [9.5064, 3.1688, -0.0], [11.0908, 4.7532, 1.5844], [9.5064, 3.1688, 3.1688], [11.0908, 4.7532, 4.7532], [9.5064, 3.1688, 6.3376], [11.0908, 4.7532, 7.922], [9.5064, 3.1688, 9.5064], [11.0908, 4.7532, 11.0908], [9.5064, 6.3376, -0.0], [11.0908, 7.922, 1.5844], [9.5064, 6.3376, 3.1688], [11.0908, 7.922, 4.7532], [9.5064, 6.3376, 6.3376], [11.0908, 7.922, 7.922], [9.5064, 6.3376, 9.5064], [11.0908, 7.922, 11.0908], [9.5064, 9.5064, -0.0], [11.0908, 11.0908, 1.5844], [9.5064, 9.5064, 3.1688], [11.0908, 11.0908, 4.7532], [9.5064, 9.5064, 6.3376], [11.0908, 11.0908, 7.922], [9.5064, 9.5064, 9.5064], [11.0908, 11.0908, 11.0908]]}}, {"cell": "grain with one Pt", "site": "in place of one W, 14 neighbours at 2.78–3.13 Å and the next at 4.48", "energy_from_the_grain_eV": 0.0, "k_mesh": [6, 6, 6], "energy_eV": -1332992.484623658, "stress_GPa": [[0.0729, -0.0, -0.0], [-0.0, 0.0729, -0.0], [-0.0, -0.0, 0.0729]], "total_site_moment_bohr_magnetons": 0.0, "start_made_by": "relaxation in the learned potential PET-OMat", "start_angstrom": {"symbols": ["Pt", "W", "W", "W", "W", "W", "W", "W", "W", "W", "W", "W", "W", "W", "W", "W", "W", "W", "W", "W", "W", "W", "W", "W", "W", "W", "W", "W", "W", "W", "W", "W", "W", "W", "W", "W", "W", "W", "W", "W", "W", "W", "W", "W", "W", "W", "W", "W", "W", "W", "W", "W", "W", "W", "W", "W", "W", "W", "W", "W", "W", "W", "W", "W", "W", "W", "W", "W", "W", "W", "W", "W", "W", "W", "W", "W", "W", "W", "W", "W", "W", "W", "W", "W", "W", "W", "W", "W", "W", "W", "W", "W", "W", "W", "W", "W", "W", "W", "W", "W", "W", "W", "W", "W", "W", "W", "W", "W", "W", "W", "W", "W", "W", "W", "W", "W", "W", "W", "W", "W", "W", "W", "W", "W", "W", "W", "W", "W"], "cell": [[12.6752, 0.0, 0.0], [0.0, 12.6752, 0.0], [0.0, 0.0, 12.6752]], "positions": [[0.000457, 0.001355, 0.004553], [1.609801, 1.610699, 1.613897], [0.000457, 0.001355, 3.135612], [1.583358, 1.584256, 4.757824], [0.000457, 0.001355, 6.342153], [1.583358, 1.584256, 7.926482], [0.000457, 0.001355, 9.548693], [1.609801, 1.610699, 11.070409], [0.000457, 3.132415, 0.004553], [1.583358, 4.754626, 1.587453], [0.000457, 3.169716, 3.172913], [1.584171, 4.754297, 4.757495], [0.000457, 3.167257, 6.342153], [1.584171, 4.754297, 7.926811], [0.000457, 3.169716, 9.511393], [1.583358, 4.754626, 11.096852], [0.000457, 6.338955, 0.004553], [1.583358, 7.923284, 1.587453], [0.000457, 6.338955, 3.170454], [1.584171, 7.923613, 4.757495], [0.000457, 6.338955, 6.342153], [1.584171, 7.923613, 7.926811], [0.000457, 6.338955, 9.513851], [1.583358, 7.923284, 11.096852], [0.000457, 9.545496, 0.004553], [1.609801, 11.067211, 1.613897], [0.000457, 9.508195, 3.172913], [1.583358, 11.093655, 4.757824], [0.000457, 9.510654, 6.342153], [1.583358, 11.093655, 7.926482], [0.000457, 9.508195, 9.511393], [1.609801, 11.067211, 11.070409], [3.131517, 0.001355, 0.004553], [4.753728, 1.584256, 1.587453], [3.168817, 0.001355, 3.172913], [4.753399, 1.585069, 4.757495], [3.166359, 0.001355, 6.342153], [4.753399, 1.585069, 7.926811], [3.168817, 0.001355, 9.511393], [4.753728, 1.584256, 11.096852], [3.168817, 3.169716, 0.004553], [4.753399, 4.754297, 1.588267], [3.176166, 3.177064, 3.180261], [4.754, 4.754898, 4.758095], [3.16858, 3.169478, 6.342153], [4.754, 4.754898, 7.92621], [3.176166, 3.177064, 9.504044], [4.753399, 4.754297, 11.096039], [3.166359, 6.338955, 0.004553], [4.753399, 7.923613, 1.588267], [3.16858, 6.338955, 3.172676], [4.754, 7.923013, 4.758095], [3.170324, 6.338955, 6.342153], [4.754, 7.923013, 7.92621], [3.16858, 6.338955, 9.51163], [4.753399, 7.923613, 11.096039], [3.168817, 9.508195, 0.004553], [4.753728, 11.093655, 1.587453], [3.176166, 9.500847, 3.180261], [4.753399, 11.092841, 4.757495], [3.16858, 9.508432, 6.342153], [4.753399, 11.092841, 7.926811], [3.176166, 9.500847, 9.504044], [4.753728, 11.093655, 11.096852], [6.338057, 0.001355, 0.004553], [7.922386, 1.584256, 1.587453], [6.338057, 0.001355, 3.170454], [7.922715, 1.585069, 4.757495], [6.338057, 0.001355, 6.342153], [7.922715, 1.585069, 7.926811], [6.338057, 0.001355, 9.513851], [7.922386, 1.584256, 11.096852], [6.338057, 3.167257, 0.004553], [7.922715, 4.754297, 1.588267], [6.338057, 3.169478, 3.172676], [7.922115, 4.754898, 4.758095], [6.338057, 3.171223, 6.342153], [7.922115, 4.754898, 7.92621], [6.338057, 3.169478, 9.51163], [7.922715, 4.754297, 11.096039], [6.338057, 6.338955, 0.004553], [7.922715, 7.923613, 1.588267], [6.338057, 6.338955, 3.17442], [7.922115, 7.923013, 4.758095], [6.338057, 6.338955, 6.342153], [7.922115, 7.923013, 7.92621], [6.338057, 6.338955, 9.509886], [7.922715, 7.923613, 11.096039], [6.338057, 9.510654, 0.004553], [7.922386, 11.093655, 1.587453], [6.338057, 9.508432, 3.172676], [7.922715, 11.092841, 4.757495], [6.338057, 9.506688, 6.342153], [7.922715, 11.092841, 7.926811], [6.338057, 9.508432, 9.51163], [7.922386, 11.093655, 11.096852], [9.544598, 0.001355, 0.004553], [11.066313, 1.610699, 1.613897], [9.507297, 0.001355, 3.172913], [11.092757, 1.584256, 4.757824], [9.509756, 0.001355, 6.342153], [11.092757, 1.584256, 7.926482], [9.507297, 0.001355, 9.511393], [11.066313, 1.610699, 11.070409], [9.507297, 3.169716, 0.004553], [11.092757, 4.754626, 1.587453], [9.499949, 3.177064, 3.180261], [11.091943, 4.754297, 4.757495], [9.507534, 3.169478, 6.342153], [11.091943, 4.754297, 7.926811], [9.499949, 3.177064, 9.504044], [11.092757, 4.754626, 11.096852], [9.509756, 6.338955, 0.004553], [11.092757, 7.923284, 1.587453], [9.507534, 6.338955, 3.172676], [11.091943, 7.923613, 4.757495], [9.50579, 6.338955, 6.342153], [11.091943, 7.923613, 7.926811], [9.507534, 6.338955, 9.51163], [11.092757, 7.923284, 11.096852], [9.507297, 9.508195, 0.004553], [11.066313, 11.067211, 1.613897], [9.499949, 9.500847, 3.180261], [11.092757, 11.093655, 4.757824], [9.507534, 9.508432, 6.342153], [11.092757, 11.093655, 7.926482], [9.499949, 9.500847, 9.504044], [11.066313, 11.067211, 11.070409]]}, "relaxed_by_dft_angstrom": {"symbols": ["Pt", "W", "W", "W", "W", "W", "W", "W", "W", "W", "W", "W", "W", "W", "W", "W", "W", "W", "W", "W", "W", "W", "W", "W", "W", "W", "W", "W", "W", "W", "W", "W", "W", "W", "W", "W", "W", "W", "W", "W", "W", "W", "W", "W", "W", "W", "W", "W", "W", "W", "W", "W", "W", "W", "W", "W", "W", "W", "W", "W", "W", "W", "W", "W", "W", "W", "W", "W", "W", "W", "W", "W", "W", "W", "W", "W", "W", "W", "W", "W", "W", "W", "W", "W", "W", "W", "W", "W", "W", "W", "W", "W", "W", "W", "W", "W", "W", "W", "W", "W", "W", "W", "W", "W", "W", "W", "W", "W", "W", "W", "W", "W", "W", "W", "W", "W", "W", "W", "W", "W", "W", "W", "W", "W", "W", "W", "W", "W"], "cell": [[12.6752, 0.0, 0.0], [0.0, 12.6752, 0.0], [0.0, 0.0, 12.6752]], "positions": [[0.000457, 0.001355, 0.004553], [1.607582, 1.60848, 1.611678], [0.000457, 0.001355, 3.132731], [1.584311, 1.585209, 4.760314], [0.000457, 0.001355, 6.342153], [1.584311, 1.585209, 7.923992], [0.000457, 0.001355, 9.551575], [1.607582, 1.60848, 11.072628], [0.000457, 3.129533, 0.004553], [1.584311, 4.757116, 1.588407], [0.000457, 3.170331, 3.173528], [1.583513, 4.755182, 4.758379], [0.000457, 3.169042, 6.342153], [1.583513, 4.755182, 7.925926], [0.000457, 3.170331, 9.510777], [1.584311, 4.757116, 11.095899], [0.000457, 6.338955, 0.004553], [1.584311, 7.920794, 1.588407], [0.000457, 6.338955, 3.17224], [1.583513, 7.922729, 4.758379], [0.000457, 6.338955, 6.342153], [1.583513, 7.922729, 7.925926], [0.000457, 6.338955, 9.512066], [1.584311, 7.920794, 11.095899], [0.000457, 9.548377, 0.004553], [1.607582, 11.06943, 1.611678], [0.000457, 9.50758, 3.173528], [1.584311, 11.092701, 4.760314], [0.000457, 9.508868, 6.342153], [1.584311, 11.092701, 7.923992], [0.000457, 9.50758, 9.510777], [1.607582, 11.06943, 11.072628], [3.128635, 0.001355, 0.004553], [4.756218, 1.585209, 1.588407], [3.169433, 0.001355, 3.173528], [4.754284, 1.584411, 4.758379], [3.168144, 0.001355, 6.342153], [4.754284, 1.584411, 7.925926], [3.169433, 0.001355, 9.510777], [4.756218, 1.585209, 11.095899], [3.169433, 3.170331, 0.004553], [4.754284, 4.755182, 1.587609], [3.17471, 3.175608, 3.178806], [4.753043, 4.753941, 4.757139], [3.168668, 3.169566, 6.342153], [4.753043, 4.753941, 7.927167], [3.17471, 3.175608, 9.5055], [4.754284, 4.755182, 11.096697], [3.168144, 6.338955, 0.004553], [4.754284, 7.922729, 1.587609], [3.168668, 6.338955, 3.172763], [4.753043, 7.923969, 4.757139], [3.170389, 6.338955, 6.342153], [4.753043, 7.923969, 7.927167], [3.168668, 6.338955, 9.511542], [4.754284, 7.922729, 11.096697], [3.169433, 9.50758, 0.004553], [4.756218, 11.092701, 1.588407], [3.17471, 9.502302, 3.178806], [4.754284, 11.093499, 4.758379], [3.168668, 9.508345, 6.342153], [4.754284, 11.093499, 7.925926], [3.17471, 9.502302, 9.5055], [4.756218, 11.092701, 11.095899], [6.338057, 0.001355, 0.004553], [7.919896, 1.585209, 1.588407], [6.338057, 0.001355, 3.17224], [7.921831, 1.584411, 4.758379], [6.338057, 0.001355, 6.342153], [7.921831, 1.584411, 7.925926], [6.338057, 0.001355, 9.512066], [7.919896, 1.585209, 11.095899], [6.338057, 3.169042, 0.004553], [7.921831, 4.755182, 1.587609], [6.338057, 3.169566, 3.172763], [7.923071, 4.753941, 4.757139], [6.338057, 3.171287, 6.342153], [7.923071, 4.753941, 7.927167], [6.338057, 3.169566, 9.511542], [7.921831, 4.755182, 11.096697], [6.338057, 6.338955, 0.004553], [7.921831, 7.922729, 1.587609], [6.338057, 6.338955, 3.174484], [7.923071, 7.923969, 4.757139], [6.338057, 6.338955, 6.342153], [7.923071, 7.923969, 7.927167], [6.338057, 6.338955, 9.509821], [7.921831, 7.922729, 11.096697], [6.338057, 9.508868, 0.004553], [7.919896, 11.092701, 1.588407], [6.338057, 9.508345, 3.172763], [7.921831, 11.093499, 4.758379], [6.338057, 9.506624, 6.342153], [7.921831, 11.093499, 7.925926], [6.338057, 9.508345, 9.511542], [7.919896, 11.092701, 11.095899], [9.547479, 0.001355, 0.004553], [11.068532, 1.60848, 1.611678], [9.506682, 0.001355, 3.173528], [11.091803, 1.585209, 4.760314], [9.50797, 0.001355, 6.342153], [11.091803, 1.585209, 7.923992], [9.506682, 0.001355, 9.510777], [11.068532, 1.60848, 11.072628], [9.506682, 3.170331, 0.004553], [11.091803, 4.757116, 1.588407], [9.501404, 3.175608, 3.178806], [11.092601, 4.755182, 4.758379], [9.507447, 3.169566, 6.342153], [11.092601, 4.755182, 7.925926], [9.501404, 3.175608, 9.5055], [11.091803, 4.757116, 11.095899], [9.50797, 6.338955, 0.004553], [11.091803, 7.920794, 1.588407], [9.507447, 6.338955, 3.172763], [11.092601, 7.922729, 4.758379], [9.505726, 6.338955, 6.342153], [11.092601, 7.922729, 7.925926], [9.507447, 6.338955, 9.511542], [11.091803, 7.920794, 11.095899], [9.506682, 9.50758, 0.004553], [11.068532, 11.06943, 1.611678], [9.501404, 9.502302, 3.178806], [11.091803, 11.092701, 4.760314], [9.507447, 9.508345, 6.342153], [11.091803, 11.092701, 7.923992], [9.501404, 9.502302, 9.5055], [11.068532, 11.06943, 11.072628]]}}, {"cell": "clean Σ3(111) tilt boundary", "k_mesh": [5, 5, 2], "energy_eV": -998118.0298213629, "stress_GPa": [[3.2011, 0.0045, -0.0], [0.0045, 3.2063, 0.0], [-0.0, 0.0, 0.6049]], "total_site_moment_bohr_magnetons": 0.0, "start_made_by": "relaxation in the learned potential PET-OMat", "start_angstrom": {"symbols": ["W", "W", "W", "W", "W", "W", "W", "W", "W", "W", "W", "W", "W", "W", "W", "W", "W", "W", "W", "W", "W", "W", "W", "W", "W", "W", "W", "W", "W", "W", "W", "W", "W", "W", "W", "W", "W", "W", "W", "W", "W", "W", "W", "W", "W", "W", "W", "W", "W", "W", "W", "W", "W", "W", "W", "W", "W", "W", "W", "W", "W", "W", "W", "W", "W", "W", "W", "W", "W", "W", "W", "W", "W", "W", "W", "W", "W", "W", "W", "W", "W", "W", "W", "W", "W", "W", "W", "W", "W", "W", "W", "W", "W", "W", "W", "W"], "cell": [[8.96272, -0.0, -0.0], [4.48136, 7.761943, -0.0], [-2.24068, 1.293657, 22.683283]], "positions": [[3.373783, 1.951391, 17.48035], [5.614534, 3.245007, 18.725477], [7.855053, 4.538757, 19.48855], [3.374066, 1.951228, 20.377689], [5.614447, 3.245057, 21.345914], [7.854928, 4.538829, 22.229298], [1.132801, 0.657908, 0.478503], [3.373283, 1.95168, 1.361887], [5.613664, 3.245509, 2.330112], [1.132676, 0.65798, 3.219251], [3.373195, 1.95173, 3.982324], [5.613946, 3.245346, 5.227451], [5.614208, 3.245195, 16.236951], [3.373164, 4.539063, 15.473301], [3.37325, 1.951699, 14.583852], [5.613972, 3.245331, 13.614098], [3.37338, 4.538938, 12.741907], [3.373524, 1.95154, 11.819066], [5.614205, 3.245197, 10.888735], [1.132989, 0.657799, 9.965894], [3.373757, 1.951406, 9.093703], [5.614479, 3.245039, 8.123949], [1.133206, 0.657674, 7.2345], [3.373521, 1.951542, 6.47085], [5.614463, 5.832362, 17.48035], [7.855214, 7.125979, 18.725477], [10.095733, 8.419729, 19.48855], [5.614745, 5.832199, 20.377689], [7.855127, 7.126029, 21.345914], [10.095608, 8.419801, 22.229298], [3.373481, 4.538879, 0.478503], [5.613963, 5.832651, 1.361887], [7.854344, 7.126481, 2.330112], [3.373356, 4.538952, 3.219251], [5.613875, 5.832702, 3.982324], [7.854626, 7.126318, 5.227451], [7.854888, 7.126167, 16.236951], [5.613844, 8.420034, 15.473301], [5.61393, 5.83267, 14.583852], [7.854652, 7.126303, 13.614098], [5.61406, 8.419909, 12.741907], [5.614204, 5.832512, 11.819066], [7.854885, 7.126169, 10.888735], [3.373669, 4.538771, 9.965894], [5.614437, 5.832377, 9.093703], [7.855159, 7.12601, 8.123949], [3.373886, 4.538646, 7.2345], [5.614201, 5.832514, 6.47085], [-1.107577, 1.951391, 17.48035], [1.133174, 3.245007, 18.725477], [3.373693, 4.538757, 19.48855], [-1.107294, 1.951228, 20.377689], [1.133087, 3.245057, 21.345914], [3.373568, 4.538829, 22.229298], [5.614161, 0.657908, 0.478503], [7.854642, 1.95168, 1.361887], [10.095024, 3.245509, 2.330112], [5.614036, 0.65798, 3.219251], [7.854555, 1.95173, 3.982324], [10.095306, 3.245346, 5.227451], [1.132848, 3.245195, 16.236951], [7.854524, 4.539063, 15.473301], [7.85461, 1.951699, 14.583852], [1.132612, 3.245331, 13.614098], [7.85474, 4.538938, 12.741907], [7.854884, 1.95154, 11.819066], [1.132845, 3.245197, 10.888735], [5.614349, 0.657799, 9.965894], [7.855117, 1.951406, 9.093703], [1.133119, 3.245039, 8.123949], [5.614566, 0.657674, 7.2345], [7.854881, 1.951542, 6.47085], [1.133103, 5.832362, 17.48035], [3.373854, 7.125979, 18.725477], [5.614373, 8.419729, 19.48855], [1.133386, 5.832199, 20.377689], [3.373767, 7.126029, 21.345914], [5.614248, 8.419801, 22.229298], [7.854841, 4.538879, 0.478503], [10.095322, 5.832651, 1.361887], [12.335704, 7.126481, 2.330112], [7.854716, 4.538952, 3.219251], [10.095235, 5.832702, 3.982324], [12.335986, 7.126318, 5.227451], [3.373528, 7.126167, 16.236951], [10.095204, 8.420034, 15.473301], [10.09529, 5.83267, 14.583852], [3.373292, 7.126303, 13.614098], [10.09542, 8.419909, 12.741907], [10.095564, 5.832512, 11.819066], [3.373525, 7.126169, 10.888735], [7.855029, 4.538771, 9.965894], [10.095797, 5.832377, 9.093703], [3.373799, 7.12601, 8.123949], [7.855245, 4.538646, 7.2345], [10.095561, 5.832514, 6.47085]]}, "relaxed_by_dft_angstrom": {"symbols": ["W", "W", "W", "W", "W", "W", "W", "W", "W", "W", "W", "W", "W", "W", "W", "W", "W", "W", "W", "W", "W", "W", "W", "W", "W", "W", "W", "W", "W", "W", "W", "W", "W", "W", "W", "W", "W", "W", "W", "W", "W", "W", "W", "W", "W", "W", "W", "W", "W", "W", "W", "W", "W", "W", "W", "W", "W", "W", "W", "W", "W", "W", "W", "W", "W", "W", "W", "W", "W", "W", "W", "W", "W", "W", "W", "W", "W", "W", "W", "W", "W", "W", "W", "W", "W", "W", "W", "W", "W", "W", "W", "W", "W", "W", "W", "W"], "cell": [[8.96272, 0.0, 0.0], [4.48136, 7.761943, 0.0], [-2.24068, 1.293657, 22.683283]], "positions": [[3.37345, 1.951583, 17.48807], [5.614173, 3.245215, 18.728719], [7.8549, 4.538845, 19.471028], [3.373553, 1.951524, 20.388191], [5.614162, 3.245222, 21.335154], [7.854886, 4.538853, 22.244527], [1.132843, 0.657884, 0.463274], [3.373567, 1.951516, 1.372647], [5.614177, 3.245213, 2.31961], [1.132829, 0.657892, 3.236773], [3.373556, 1.951522, 3.979082], [5.61428, 3.245154, 5.219731], [5.614155, 3.245226, 16.237531], [3.373458, 4.538893, 15.479676], [3.373469, 1.951572, 14.577424], [5.614112, 3.245251, 13.626086], [3.373487, 4.538876, 12.730171], [3.373558, 1.951521, 11.828872], [5.614171, 3.245217, 10.878929], [1.132883, 0.657861, 9.97763], [3.373617, 1.951486, 9.081715], [5.614261, 3.245165, 8.130377], [1.132911, 0.657844, 7.228125], [3.373575, 1.951511, 6.47027], [5.61413, 5.832555, 17.48807], [7.854853, 7.126187, 18.728719], [10.09558, 8.419817, 19.471028], [5.614233, 5.832495, 20.388191], [7.854842, 7.126193, 21.335154], [10.095566, 8.419825, 22.244527], [3.373523, 4.538855, 0.463274], [5.614247, 5.832487, 1.372647], [7.854857, 7.126185, 2.31961], [3.373509, 4.538863, 3.236773], [5.614236, 5.832494, 3.979082], [7.85496, 7.126125, 5.219731], [7.854835, 7.126198, 16.237531], [5.614138, 8.419864, 15.479676], [5.614149, 5.832544, 14.577424], [7.854792, 7.126222, 13.626086], [5.614167, 8.419848, 12.730171], [5.614238, 5.832492, 11.828872], [7.854851, 7.126188, 10.878929], [3.373563, 4.538832, 9.97763], [5.614297, 5.832458, 9.081715], [7.854941, 7.126136, 8.130377], [3.373591, 4.538816, 7.228125], [5.614255, 5.832483, 6.47027], [-1.10791, 1.951583, 17.48807], [1.132813, 3.245215, 18.728719], [3.37354, 4.538845, 19.471028], [-1.107807, 1.951524, 20.388191], [1.132802, 3.245222, 21.335154], [3.373526, 4.538853, 22.244527], [5.614203, 0.657884, 0.463274], [7.854927, 1.951516, 1.372647], [10.095537, 3.245213, 2.31961], [5.614189, 0.657892, 3.236773], [7.854916, 1.951522, 3.979082], [10.09564, 3.245154, 5.219731], [1.132795, 3.245226, 16.237531], [7.854818, 4.538893, 15.479676], [7.854829, 1.951572, 14.577424], [1.132752, 3.245251, 13.626086], [7.854847, 4.538876, 12.730171], [7.854918, 1.951521, 11.828872], [1.132811, 3.245217, 10.878929], [5.614243, 0.657861, 9.97763], [7.854977, 1.951486, 9.081715], [1.132901, 3.245165, 8.130377], [5.614271, 0.657844, 7.228125], [7.854935, 1.951511, 6.47027], [1.13277, 5.832555, 17.48807], [3.373493, 7.126187, 18.728719], [5.61422, 8.419817, 19.471028], [1.132873, 5.832495, 20.388191], [3.373482, 7.126193, 21.335154], [5.614206, 8.419825, 22.244527], [7.854883, 4.538855, 0.463274], [10.095607, 5.832487, 1.372647], [12.336217, 7.126185, 2.31961], [7.854869, 4.538863, 3.236773], [10.095596, 5.832494, 3.979082], [12.33632, 7.126125, 5.219731], [3.373475, 7.126198, 16.237531], [10.095498, 8.419864, 15.479676], [10.095509, 5.832544, 14.577424], [3.373432, 7.126222, 13.626086], [10.095527, 8.419848, 12.730171], [10.095598, 5.832492, 11.828872], [3.373491, 7.126188, 10.878929], [7.854923, 4.538832, 9.97763], [10.095657, 5.832458, 9.081715], [3.373581, 7.126136, 8.130377], [7.854951, 4.538816, 7.228125], [10.095615, 5.832483, 6.47027]]}}, {"cell": "Σ3(111) tilt boundary with one Pt", "site": "in place of one W, 0.1 Å from site 1, with like sites only 2.49 Å apart, 11 neighbours at 2.52–2.96 Å and the next at 4.21", "energy_from_the_grain_eV": -1.804, "k_mesh": [5, 5, 2], "energy_eV": -1000258.3490724837, "stress_GPa": [[3.4953, 0.0015, -0.0011], [0.0015, 3.4971, 0.0006], [-0.0011, 0.0006, 1.2482]], "total_site_moment_bohr_magnetons": 0.0, "start_made_by": "relaxation in the learned potential PET-OMat", "start_angstrom": {"symbols": ["W", "W", "W", "W", "W", "W", "W", "W", "W", "W", "W", "W", "W", "W", "W", "W", "W", "W", "W", "W", "W", "W", "W", "W", "W", "W", "W", "W", "W", "W", "W", "W", "W", "W", "W", "W", "W", "W", "W", "W", "W", "W", "W", "W", "W", "W", "W", "Pt", "W", "W", "W", "W", "W", "W", "W", "W", "W", "W", "W", "W", "W", "W", "W", "W", "W", "W", "W", "W", "W", "W", "W", "W", "W", "W", "W", "W", "W", "W", "W", "W", "W", "W", "W", "W", "W", "W", "W", "W", "W", "W", "W", "W", "W", "W", "W", "W"], "cell": [[8.96272, 0.0, 0.0], [4.48136, 7.761943, 0.0], [-2.24068, 1.293657, 22.683283]], "positions": [[3.374947, 1.95516, 17.492623], [5.616892, 3.24872, 18.735058], [7.856991, 4.542079, 19.479089], [3.375862, 1.954633, 20.394831], [5.616651, 3.248639, 21.342151], [7.857099, 4.542016, 22.253528], [1.135148, 0.658285, 0.473214], [3.37249, 1.956579, 1.379137], [5.616544, 3.258305, 2.331206], [1.134849, 0.639459, 3.259897], [3.3808, 1.951781, 3.978698], [5.616098, 3.215684, 5.199253], [5.613611, 3.248881, 16.24222], [3.372399, 4.543394, 15.483721], [3.372783, 1.956409, 14.578647], [5.61399, 3.246809, 13.628104], [3.37219, 4.542616, 12.731269], [3.374794, 1.955249, 11.822638], [5.614279, 3.243321, 10.87938], [1.132895, 0.657448, 9.969775], [3.372943, 1.956316, 9.071629], [5.613612, 3.276599, 8.10651], [1.132276, 0.688775, 7.199479], [3.370202, 1.9579, 6.466851], [5.615446, 5.836236, 17.49608], [7.857023, 7.128742, 18.735058], [10.098095, 8.422806, 19.479038], [5.615799, 5.836032, 20.398754], [7.856974, 7.128991, 21.342151], [10.098723, 8.422444, 22.254], [3.378174, 4.543321, 0.473214], [5.6163, 5.835744, 1.400459], [7.848549, 7.124251, 2.331206], [3.394329, 4.552992, 3.259897], [5.616849, 5.835427, 4.081815], [7.885237, 7.145948, 5.199253], [7.855244, 7.131503, 16.24222], [5.613557, 8.425193, 15.483721], [5.613907, 5.837125, 14.586367], [7.857228, 7.132211, 13.628104], [5.614127, 8.425764, 12.731269], [5.614141, 5.836989, 11.857789], [7.860392, 7.133705, 10.87938], [3.377773, 4.545691, 9.969775], [5.613908, 5.837124, 9.179971], [7.831241, 7.117643, 8.10651], [3.350332, 4.530562, 7.199479], [5.615017, 5.836484, 6.593674], [-1.106396, 1.954951, 17.49326], [1.134586, 3.248632, 18.734744], [3.375358, 4.542699, 19.47902], [-1.105525, 1.95381, 20.398506], [1.134431, 3.248723, 21.342076], [3.375779, 4.542837, 22.253998], [5.616668, 0.660902, 0.468782], [7.860262, 1.956704, 1.37923], [10.0979, 3.24829, 2.331761], [5.616209, 0.661168, 3.222004], [7.852329, 1.951648, 3.978923], [10.096932, 3.248849, 5.204062], [1.1324, 3.249896, 16.241675], [7.854939, 4.543265, 15.483681], [7.855203, 1.956334, 14.578752], [1.132644, 3.249755, 13.627081], [7.856182, 4.542547, 12.731298], [7.853776, 1.955161, 11.822636], [1.132808, 3.24966, 10.876418], [5.614103, 0.662383, 9.962601], [7.855565, 1.956505, 9.071417], [1.132786, 3.249673, 8.144727], [5.613598, 0.662673, 7.230099], [7.857124, 1.957994, 6.467104], [1.134456, 5.836221, 17.49326], [3.375855, 7.129265, 18.736517], [5.615637, 8.422977, 19.47902], [1.135881, 5.836038, 20.398506], [3.375591, 7.129416, 21.348932], [5.615728, 8.422543, 22.253998], [7.854665, 4.543422, 0.473313], [10.097628, 5.831936, 1.37923], [12.347467, 7.124132, 2.331297], [7.838026, 4.553029, 3.260432], [10.098039, 5.841333, 3.978923], [12.309954, 7.145789, 5.199279], [3.372104, 7.131431, 16.24307], [10.095141, 8.424512, 15.481852], [10.095419, 5.836501, 14.578752], [3.370811, 7.132177, 13.628461], [10.095591, 8.424252, 12.730508], [10.095722, 5.838323, 11.822636], [3.3681, 7.133742, 10.879235], [7.850511, 4.545821, 9.969695], [10.095451, 5.836102, 9.071417], [3.396295, 7.117464, 8.106105], [7.876911, 4.530579, 7.199726], [10.094941, 5.834007, 6.467104]]}, "relaxed_by_dft_angstrom": {"symbols": ["W", "W", "W", "W", "W", "W", "W", "W", "W", "W", "W", "W", "W", "W", "W", "W", "W", "W", "W", "W", "W", "W", "W", "W", "W", "W", "W", "W", "W", "W", "W", "W", "W", "W", "W", "W", "W", "W", "W", "W", "W", "W", "W", "W", "W", "W", "W", "Pt", "W", "W", "W", "W", "W", "W", "W", "W", "W", "W", "W", "W", "W", "W", "W", "W", "W", "W", "W", "W", "W", "W", "W", "W", "W", "W", "W", "W", "W", "W", "W", "W", "W", "W", "W", "W", "W", "W", "W", "W", "W", "W", "W", "W", "W", "W", "W", "W"], "cell": [[8.96272, 0.0, 0.0], [4.48136, 7.761943, 0.0], [-2.24068, 1.293657, 22.683283]], "positions": [[3.375208, 1.95501, 17.494529], [5.617175, 3.249741, 18.73651], [7.857076, 4.542031, 19.48258], [3.375906, 1.954607, 20.393896], [5.616627, 3.248757, 21.346821], [7.857211, 4.541952, 22.257854], [1.13506, 0.656069, 0.476731], [3.373469, 1.956014, 1.385662], [5.616379, 3.25395, 2.33647], [1.134855, 0.63835, 3.260177], [3.379087, 1.95277, 3.991571], [5.615026, 3.242004, 5.19479], [5.613916, 3.246953, 16.242838], [3.373059, 4.543124, 15.487232], [3.372189, 1.956753, 14.57891], [5.614183, 3.248905, 13.626443], [3.37104, 4.542031, 12.73304], [3.374927, 1.955172, 11.821838], [5.614093, 3.240459, 10.877099], [1.132794, 0.655976, 9.96645], [3.374505, 1.955415, 9.068705], [5.61424, 3.281209, 8.101266], [1.132951, 0.69138, 7.175194], [3.374865, 1.955207, 6.469446], [5.614803, 5.836607, 17.495265], [7.856281, 7.127987, 18.73651], [10.096827, 8.423539, 19.483547], [5.616268, 5.835761, 20.399331], [7.856859, 7.128953, 21.346821], [10.098374, 8.422645, 22.25563], [3.38005, 4.544505, 0.476731], [5.616344, 5.835718, 1.403758], [7.852238, 7.126572, 2.33647], [3.395292, 4.553542, 3.260177], [5.615808, 5.836027, 4.080657], [7.861907, 7.133717, 5.19479], [7.857067, 7.132203, 16.242838], [5.61412, 8.424756, 15.487232], [5.614004, 5.837069, 14.584661], [7.855509, 7.130995, 13.626443], [5.614057, 8.427051, 12.73304], [5.614142, 5.836989, 11.846287], [7.862779, 7.135297, 10.877099], [3.378997, 4.546513, 9.96645], [5.61413, 5.836996, 9.176528], [7.827562, 7.114794, 8.101266], [3.348415, 4.528676, 7.175194], [5.614713, 5.836659, 6.600043], [-1.107827, 1.954696, 17.495829], [1.134004, 3.248969, 18.735478], [3.3754, 4.54112, 19.4836], [-1.105819, 1.954511, 20.398915], [1.134583, 3.248635, 21.346602], [3.375548, 4.542737, 22.255841], [5.61629, 0.66112, 0.474819], [7.859276, 1.956119, 1.385833], [10.097711, 3.248399, 2.331911], [5.616354, 0.661084, 3.23432], [7.853582, 1.9527, 3.991486], [10.096521, 3.249087, 5.195743], [1.133039, 3.249527, 16.241229], [7.855338, 4.543034, 15.487071], [7.855918, 1.956664, 14.578756], [1.132633, 3.249761, 13.627961], [7.857113, 4.542009, 12.733187], [7.853323, 1.955184, 11.821741], [1.132702, 3.249721, 10.875075], [5.614205, 0.662324, 9.948231], [7.854081, 1.955248, 9.068768], [1.132991, 3.249554, 8.145322], [5.614353, 0.662238, 7.208988], [7.853675, 1.955364, 6.469313], [1.133962, 5.837588, 17.495829], [3.376244, 7.12904, 18.737462], [5.617027, 8.423731, 19.4836], [1.135126, 5.835942, 20.398915], [3.375713, 7.129347, 21.351933], [5.6157, 8.422794, 22.255841], [7.85268, 4.544569, 0.47693], [10.097641, 5.833081, 1.385833], [12.343138, 7.126631, 2.336201], [7.837102, 4.553562, 3.2609], [10.097755, 5.839722, 3.991486], [12.3311, 7.13358, 5.194385], [3.371275, 7.131909, 16.244054], [10.095606, 8.424244, 15.482157], [10.095491, 5.835717, 14.578756], [3.372705, 7.131083, 13.626538], [10.095477, 8.424318, 12.733502], [10.095474, 5.838704, 11.821741], [3.365376, 7.135315, 10.877292], [7.849416, 4.546453, 9.966352], [10.095798, 5.838016, 9.068768], [3.401048, 7.11472, 8.100939], [7.880568, 4.528468, 7.175649], [10.095494, 5.838309, 6.469313]]}}, {"cell": "Σ3(111) tilt boundary with one Pt", "site": "in place of one W, 0.0 Å from site 3, 14 neighbours at 2.89–3.24 Å and the next at 4.48", "energy_from_the_grain_eV": -1.677, "k_mesh": [5, 5, 2], "energy_eV": -1000258.2195546507, "stress_GPa": [[3.3547, 0.0026, -0.0077], [0.0026, 3.3577, 0.0044], [-0.0077, 0.0044, 1.4143]], "total_site_moment_bohr_magnetons": 0.0, "start_made_by": "relaxation in the learned potential PET-OMat", "start_angstrom": {"symbols": ["W", "W", "W", "W", "W", "W", "W", "W", "W", "W", "W", "W", "W", "W", "W", "W", "W", "W", "W", "W", "W", "W", "W", "W", "W", "W", "W", "W", "W", "W", "W", "W", "W", "W", "W", "W", "W", "W", "W", "W", "W", "W", "W", "W", "W", "W", "W", "W", "W", "W", "W", "W", "W", "W", "W", "W", "W", "W", "W", "Pt", "W", "W", "W", "W", "W", "W", "W", "W", "W", "W", "W", "W", "W", "W", "W", "W", "W", "W", "W", "W", "W", "W", "W", "W", "W", "W", "W", "W", "W", "W", "W", "W", "W", "W", "W", "W"], "cell": [[8.96272, 0.0, 0.0], [4.48136, 7.761943, 0.0], [-2.24068, 1.293657, 22.683283]], "positions": [[3.375081, 1.955083, 17.493411], [5.616595, 3.247849, 18.735117], [7.857353, 4.54187, 19.477788], [3.376437, 1.954301, 20.396061], [5.616833, 3.247987, 21.343437], [7.857847, 4.541585, 22.245256], [1.135939, 0.664801, 0.475706], [3.378395, 1.95317, 1.380161], [5.617527, 3.254493, 2.327667], [1.13588, 0.663017, 3.266138], [3.39747, 1.942157, 3.972571], [5.615213, 3.247248, 5.224277], [5.613352, 3.250234, 16.242698], [3.372558, 4.543871, 15.483242], [3.372948, 1.956314, 14.581513], [5.613485, 3.25027, 13.628584], [3.373087, 4.54372, 12.732975], [3.372879, 1.956355, 11.8298], [5.613527, 3.252902, 10.879455], [1.132172, 0.666806, 9.974823], [3.374766, 1.955264, 9.08348], [5.613278, 3.256517, 8.133203], [1.131422, 0.665137, 7.208735], [3.392425, 1.94507, 6.487828], [5.615483, 5.836215, 17.493578], [7.857629, 7.129435, 18.735117], [10.098287, 8.422695, 19.478837], [5.616897, 5.835398, 20.395584], [7.857629, 7.129159, 21.343437], [10.101055, 8.421097, 22.253487], [3.372927, 4.539378, 0.475706], [5.616972, 5.835355, 1.387202], [7.852341, 7.125306, 2.327667], [3.374443, 4.540321, 3.266138], [5.617187, 5.835232, 3.989533], [7.85746, 7.130932, 5.224277], [7.853942, 7.131051, 16.242698], [5.613223, 8.424818, 15.483242], [5.613485, 5.837369, 14.581201], [7.853979, 7.130919, 13.628584], [5.613619, 8.424435, 12.732975], [5.613682, 5.837255, 11.827958], [7.85172, 7.129565, 10.879455], [3.369307, 4.541638, 9.974823], [5.613322, 5.837463, 9.077208], [7.848465, 7.127974, 8.133203], [3.370377, 4.543121, 7.208735], [5.612825, 5.83775, 6.471672], [-1.106408, 1.954857, 17.4937], [1.135954, 3.247843, 18.735463], [3.376144, 4.542135, 19.478703], [-1.104895, 1.953893, 20.395576], [1.135561, 3.248071, 21.343557], [3.376583, 4.544479, 22.253475], [5.617242, 0.660571, 0.470836], [7.855613, 1.953054, 1.379785], [10.098843, 3.247746, 2.326801], [5.616805, 0.660823, 3.246169], [7.838419, 1.942029, 3.971155], [10.098338, 3.248037, 5.222632], [1.131907, 3.25018, 16.243281], [7.853949, 4.543836, 15.483308], [7.854095, 1.956293, 14.581441], [1.132082, 3.25008, 13.62915], [7.854203, 4.54369, 12.733013], [7.854477, 1.956288, 11.829668], [1.132155, 3.250037, 10.886513], [5.61355, 0.662702, 9.979102], [7.852195, 1.955229, 9.083594], [1.131823, 3.250229, 8.133037], [5.612984, 0.663028, 7.227514], [7.833571, 1.945211, 6.486943], [1.134532, 5.836279, 17.4937], [3.376312, 7.129001, 18.735323], [5.616519, 8.422579, 19.478703], [1.136125, 5.835451, 20.395576], [3.376233, 7.129046, 21.345379], [5.614708, 8.421027, 22.253475], [7.861443, 4.539509, 0.475994], [10.098464, 5.837786, 1.379785], [12.345151, 7.125469, 2.327317], [7.859958, 4.540366, 3.266491], [10.099415, 5.85819, 3.971155], [12.336527, 7.130447, 5.224125], [3.372682, 7.131097, 16.242737], [10.09466, 8.42479, 15.483211], [10.094899, 5.837481, 14.581441], [3.372974, 7.130928, 13.628593], [10.09495, 8.424622, 12.732793], [10.095096, 5.837153, 11.829668], [3.375483, 7.12948, 10.879343], [7.857626, 4.541713, 9.974852], [10.094871, 5.839658, 9.083594], [3.378209, 7.127905, 8.133138], [7.855297, 4.543057, 7.209242], [10.094235, 5.860797, 6.486943]]}, "relaxed_by_dft_angstrom": {"symbols": ["W", "W", "W", "W", "W", "W", "W", "W", "W", "W", "W", "W", "W", "W", "W", "W", "W", "W", "W", "W", "W", "W", "W", "W", "W", "W", "W", "W", "W", "W", "W", "W", "W", "W", "W", "W", "W", "W", "W", "W", "W", "W", "W", "W", "W", "W", "W", "W", "W", "W", "W", "W", "W", "W", "W", "W", "W", "W", "W", "Pt", "W", "W", "W", "W", "W", "W", "W", "W", "W", "W", "W", "W", "W", "W", "W", "W", "W", "W", "W", "W", "W", "W", "W", "W", "W", "W", "W", "W", "W", "W", "W", "W", "W", "W", "W", "W"], "cell": [[8.96272, 0.0, 0.0], [4.48136, 7.761943, 0.0], [-2.24068, 1.293657, 22.683283]], "positions": [[3.374374, 1.955491, 17.495794], [5.614731, 3.246714, 18.735289], [7.857257, 4.541926, 19.489855], [3.376562, 1.954228, 20.39861], [5.612624, 3.245683, 21.349599], [7.857594, 4.541732, 22.251231], [1.135505, 0.668402, 0.487377], [3.378322, 1.953212, 1.386677], [5.61677, 3.257389, 2.336894], [1.135105, 0.669324, 3.289326], [3.399517, 1.940975, 3.977721], [5.615139, 3.239069, 5.223937], [5.61475, 3.250675, 16.241895], [3.372349, 4.543452, 15.480307], [3.373747, 1.955853, 14.581985], [5.613608, 3.252497, 13.624811], [3.37193, 4.542817, 12.731856], [3.376006, 1.954549, 11.823441], [5.613728, 3.252635, 10.876962], [1.132434, 0.670094, 9.963759], [3.376029, 1.954536, 9.077027], [5.614012, 3.258715, 8.123056], [1.132943, 0.670117, 7.184817], [3.395671, 1.943196, 6.483875], [5.615396, 5.836265, 17.49204], [7.85768, 7.131616, 18.735289], [10.100434, 8.421456, 19.486144], [5.618491, 5.834478, 20.39464], [7.85752, 7.133957, 21.349599], [10.101382, 8.420908, 22.256322], [3.369591, 4.537953, 0.487377], [5.616621, 5.835558, 1.395223], [7.849455, 7.124513, 2.336894], [3.368594, 4.537839, 3.289326], [5.616517, 5.835618, 3.99349], [7.864506, 7.135086, 5.223937], [7.85426, 7.129619, 16.241895], [5.613481, 8.425207, 15.480307], [5.613152, 5.837561, 14.57832], [7.852111, 7.129698, 13.624811], [5.613822, 8.425888, 12.731856], [5.613716, 5.837235, 11.813792], [7.852051, 7.129525, 10.876962], [3.366591, 4.539767, 9.963759], [5.613844, 5.837161, 9.066864], [7.846928, 7.126239, 8.123056], [3.366825, 4.539314, 7.184817], [5.614273, 5.836913, 6.463819], [-1.106792, 1.955675, 17.494443], [1.137689, 3.246842, 18.73603], [3.37626, 4.544422, 19.486217], [-1.105262, 1.95584, 20.395496], [1.139643, 3.245714, 21.349854], [3.376261, 4.545465, 22.256079], [5.616781, 0.660837, 0.479365], [7.855302, 1.953208, 1.386639], [10.098244, 3.248092, 2.336602], [5.616472, 0.661015, 3.253728], [7.833225, 1.941136, 3.977513], [10.095033, 3.249946, 5.224092], [1.131322, 3.250518, 16.24207], [7.855104, 4.543169, 15.478743], [7.853499, 1.955325, 14.580868], [1.132404, 3.249893, 13.622638], [7.855389, 4.543005, 12.731657], [7.851369, 1.954569, 11.823345], [1.132372, 3.249912, 10.881256], [5.613854, 0.662527, 9.972235], [7.851871, 1.95434, 9.076829], [1.132724, 3.249709, 8.125349], [5.613959, 0.662466, 7.218864], [7.832398, 1.942849, 6.483685], [1.133632, 5.836203, 17.494443], [3.376135, 7.129103, 18.73815], [5.614598, 8.421335, 19.486217], [1.134254, 5.834795, 20.395496], [3.376097, 7.129125, 21.356547], [5.613694, 8.420813, 22.256079], [7.864076, 4.537989, 0.487244], [10.098175, 5.837978, 1.386639], [12.346687, 7.124582, 2.336936], [7.864359, 4.537826, 3.288772], [10.097592, 5.863134, 3.977513], [12.328286, 7.135205, 5.224386], [3.373224, 7.130784, 16.244101], [10.095354, 8.424389, 15.480265], [10.095441, 5.838481, 14.580868], [3.375212, 7.129636, 13.624582], [10.094908, 8.424647, 12.732675], [10.09503, 5.840704, 11.823345], [3.375418, 7.129517, 10.877341], [7.861151, 4.539678, 9.963495], [10.09548, 5.840384, 9.076829], [3.380862, 7.126374, 8.123], [7.861856, 4.539271, 7.18439], [10.095694, 5.862993, 6.483685]]}}, {"cell": "clean Σ5(310) tilt boundary", "k_mesh": [4, 3, 2], "energy_eV": -1122879.6833611936, "stress_GPa": [[5.3505, -0.0, -0.0], [-0.0, 3.3657, -0.0], [-0.0, -0.0, 0.2856]], "total_site_moment_bohr_magnetons": 0.0, "start_made_by": "relaxation in the learned potential PET-OMat", "start_angstrom": {"symbols": ["W", "W", "W", "W", "W", "W", "W", "W", "W", "W", "W", "W", "W", "W", "W", "W", "W", "W", "W", "W", "W", "W", "W", "W", "W", "W", "W", "W", "W", "W", "W", "W", "W", "W", "W", "W", "W", "W", "W", "W", "W", "W", "W", "W", "W", "W", "W", "W", "W", "W", "W", "W", "W", "W", "W", "W", "W", "W", "W", "W", "W", "W", "W", "W", "W", "W", "W", "W", "W", "W", "W", "W", "W", "W", "W", "W", "W", "W", "W", "W", "W", "W", "W", "W", "W", "W", "W", "W", "W", "W", "W", "W", "W", "W", "W", "W", "W", "W", "W", "W", "W", "W", "W", "W", "W", "W", "W", "W"], "cell": [[9.5064, 0.0, 0.0], [0.0, 10.020625, -0.0], [0.0, 0.0, 18.675206]], "positions": [[2.373036, 4.049415, 14.532093], [3.667235, 2.016267, 15.774028], [3.725442, 5.015273, 16.673245], [2.123932, 3.023642, 17.701114], [0.545757, 0.999343, 0.038928], [3.714557, 4.023416, 1.012449], [2.123932, 1.999118, 2.02547], [2.141042, 5.017799, 3.053339], [3.667235, 3.006492, 3.952556], [1.078836, 2.016267, 13.290159], [2.605029, 0.00496, 12.390942], [2.622139, 3.023642, 11.363073], [1.031514, 0.999343, 10.350052], [8.953514, 9.033728, 9.376531], [2.622139, 1.999118, 8.363511], [1.020629, 0.007487, 7.335642], [1.078836, 3.006492, 6.436425], [2.373036, 0.973344, 5.19449], [3.957436, 9.059728, 14.532093], [5.251635, 7.02658, 15.774028], [5.309842, 0.00496, 16.673245], [3.708332, 8.033954, 17.701114], [2.130157, 6.009656, 0.038928], [5.298957, 9.033728, 1.012449], [3.708332, 7.00943, 2.02547], [3.725442, 0.007487, 3.053339], [5.251635, 8.016805, 3.952556], [2.663236, 7.02658, 13.290159], [4.189429, 5.015273, 12.390942], [4.206539, 8.033954, 11.363073], [2.615914, 6.009656, 10.350052], [1.031514, 4.023416, 9.376531], [4.206539, 7.00943, 8.363511], [2.605029, 5.017799, 7.335642], [2.663236, 8.016805, 6.436425], [3.957436, 5.983657, 5.19449], [5.541836, 4.049415, 14.532093], [6.836035, 2.016267, 15.774028], [6.894242, 5.015273, 16.673245], [5.292732, 3.023642, 17.701114], [3.714557, 0.999343, 0.038928], [6.883357, 4.023416, 1.012449], [5.292732, 1.999118, 2.02547], [5.309842, 5.017799, 3.053339], [6.836035, 3.006492, 3.952556], [4.247636, 2.016267, 13.290159], [5.773829, 0.00496, 12.390942], [5.790939, 3.023642, 11.363073], [4.200314, 0.999343, 10.350052], [2.615914, 9.033728, 9.376531], [5.790939, 1.999118, 8.363511], [4.189429, 0.007487, 7.335642], [4.247636, 3.006492, 6.436425], [5.541836, 0.973344, 5.19449], [7.126236, 9.059728, 14.532093], [8.420435, 7.02658, 15.774028], [8.478642, 0.00496, 16.673245], [6.877132, 8.033954, 17.701114], [5.298957, 6.009656, 0.038928], [8.467757, 9.033728, 1.012449], [6.877132, 7.00943, 2.02547], [6.894242, 0.007487, 3.053339], [8.420435, 8.016805, 3.952556], [5.832036, 7.02658, 13.290159], [7.358229, 5.015273, 12.390942], [7.375339, 8.033954, 11.363073], [5.784714, 6.009656, 10.350052], [4.200314, 4.023416, 9.376531], [7.375339, 7.00943, 8.363511], [5.773829, 5.017799, 7.335642], [5.832036, 8.016805, 6.436425], [7.126236, 5.983657, 5.19449], [8.710636, 4.049415, 14.532093], [0.498435, 2.016267, 15.774028], [0.556642, 5.015273, 16.673245], [8.461532, 3.023642, 17.701114], [6.883357, 0.999343, 0.038928], [0.545757, 4.023416, 1.012449], [8.461532, 1.999118, 2.02547], [8.478642, 5.017799, 3.053339], [0.498435, 3.006492, 3.952556], [7.416436, 2.016267, 13.290159], [8.942629, 0.00496, 12.390942], [8.959739, 3.023642, 11.363073], [7.369114, 0.999343, 10.350052], [5.784714, 9.033728, 9.376531], [8.959739, 1.999118, 8.363511], [7.358229, 0.007487, 7.335642], [7.416436, 3.006492, 6.436425], [8.710636, 0.973344, 5.19449], [0.788636, 9.059728, 14.532093], [2.082835, 7.02658, 15.774028], [2.141042, 0.00496, 16.673245], [0.539532, 8.033954, 17.701114], [8.467757, 6.009656, 0.038928], [2.130157, 9.033728, 1.012449], [0.539532, 7.00943, 2.02547], [0.556642, 0.007487, 3.053339], [2.082835, 8.016805, 3.952556], [9.000836, 7.02658, 13.290159], [1.020629, 5.015273, 12.390942], [1.037739, 8.033954, 11.363073], [8.953514, 6.009656, 10.350052], [7.369114, 4.023416, 9.376531], [1.037739, 7.00943, 8.363511], [8.942629, 5.017799, 7.335642], [9.000836, 8.016805, 6.436425], [0.788636, 5.983657, 5.19449]]}, "relaxed_by_dft_angstrom": {"symbols": ["W", "W", "W", "W", "W", "W", "W", "W", "W", "W", "W", "W", "W", "W", "W", "W", "W", "W", "W", "W", "W", "W", "W", "W", "W", "W", "W", "W", "W", "W", "W", "W", "W", "W", "W", "W", "W", "W", "W", "W", "W", "W", "W", "W", "W", "W", "W", "W", "W", "W", "W", "W", "W", "W", "W", "W", "W", "W", "W", "W", "W", "W", "W", "W", "W", "W", "W", "W", "W", "W", "W", "W", "W", "W", "W", "W", "W", "W", "W", "W", "W", "W", "W", "W", "W", "W", "W", "W", "W", "W", "W", "W", "W", "W", "W", "W", "W", "W", "W", "W", "W", "W", "W", "W", "W", "W", "W", "W"], "cell": [[9.5064, 0.0, 0.0], [0.0, 10.020625, 0.0], [0.0, 0.0, 18.675206]], "positions": [[2.373036, 4.037517, 14.532093], [3.594431, 2.003115, 15.765223], [3.662428, 5.007804, 16.67887], [2.076861, 3.022158, 17.704202], [0.490946, 1.002311, 0.036377], [3.659746, 4.020448, 1.015001], [2.076861, 2.000601, 2.022382], [2.078028, 5.025268, 3.047714], [3.594431, 3.019645, 3.961361], [1.15164, 2.003115, 13.298964], [2.668043, -0.002508, 12.385317], [2.66921, 3.022158, 11.359985], [1.086325, 1.002311, 10.352604], [9.008325, 9.030761, 9.37398], [2.66921, 2.000601, 8.366599], [1.083643, 0.014955, 7.341267], [1.15164, 3.019645, 6.42762], [2.373036, 0.985242, 5.19449], [3.957436, 9.047829, 14.532093], [5.178831, 7.013427, 15.765223], [5.246828, -0.002508, 16.67887], [3.661261, 8.032471, 17.704202], [2.075346, 6.012623, 0.036377], [5.244146, 9.030761, 1.015001], [3.661261, 7.010914, 2.022382], [3.662428, 0.014955, 3.047714], [5.178831, 8.029957, 3.961361], [2.73604, 7.013427, 13.298964], [4.252443, 5.007804, 12.385317], [4.25361, 8.032471, 11.359985], [2.670725, 6.012623, 10.352604], [1.086325, 4.020448, 9.37398], [4.25361, 7.010914, 8.366599], [2.668043, 5.025268, 7.341267], [2.73604, 8.029957, 6.42762], [3.957436, 5.995555, 5.19449], [5.541836, 4.037517, 14.532093], [6.763231, 2.003115, 15.765223], [6.831228, 5.007804, 16.67887], [5.245661, 3.022158, 17.704202], [3.659746, 1.002311, 0.036377], [6.828546, 4.020448, 1.015001], [5.245661, 2.000601, 2.022382], [5.246828, 5.025268, 3.047714], [6.763231, 3.019645, 3.961361], [4.32044, 2.003115, 13.298964], [5.836843, -0.002508, 12.385317], [5.83801, 3.022158, 11.359985], [4.255125, 1.002311, 10.352604], [2.670725, 9.030761, 9.37398], [5.83801, 2.000601, 8.366599], [4.252443, 0.014955, 7.341267], [4.32044, 3.019645, 6.42762], [5.541836, 0.985242, 5.19449], [7.126236, 9.047829, 14.532093], [8.347631, 7.013427, 15.765223], [8.415628, -0.002508, 16.67887], [6.830061, 8.032471, 17.704202], [5.244146, 6.012623, 0.036377], [8.412946, 9.030761, 1.015001], [6.830061, 7.010914, 2.022382], [6.831228, 0.014955, 3.047714], [8.347631, 8.029957, 3.961361], [5.90484, 7.013427, 13.298964], [7.421243, 5.007804, 12.385317], [7.42241, 8.032471, 11.359985], [5.839525, 6.012623, 10.352604], [4.255125, 4.020448, 9.37398], [7.42241, 7.010914, 8.366599], [5.836843, 5.025268, 7.341267], [5.90484, 8.029957, 6.42762], [7.126236, 5.995555, 5.19449], [8.710636, 4.037517, 14.532093], [0.425631, 2.003115, 15.765223], [0.493628, 5.007804, 16.67887], [8.414461, 3.022158, 17.704202], [6.828546, 1.002311, 0.036377], [0.490946, 4.020448, 1.015001], [8.414461, 2.000601, 2.022382], [8.415628, 5.025268, 3.047714], [0.425631, 3.019645, 3.961361], [7.48924, 2.003115, 13.298964], [9.005643, -0.002508, 12.385317], [9.00681, 3.022158, 11.359985], [7.423925, 1.002311, 10.352604], [5.839525, 9.030761, 9.37398], [9.00681, 2.000601, 8.366599], [7.421243, 0.014955, 7.341267], [7.48924, 3.019645, 6.42762], [8.710636, 0.985242, 5.19449], [0.788636, 9.047829, 14.532093], [2.010031, 7.013427, 15.765223], [2.078028, -0.002508, 16.67887], [0.492461, 8.032471, 17.704202], [8.412946, 6.012623, 0.036377], [2.075346, 9.030761, 1.015001], [0.492461, 7.010914, 2.022382], [0.493628, 0.014955, 3.047714], [2.010031, 8.029957, 3.961361], [9.07364, 7.013427, 13.298964], [1.083643, 5.007804, 12.385317], [1.08481, 8.032471, 11.359985], [9.008325, 6.012623, 10.352604], [7.423925, 4.020448, 9.37398], [1.08481, 7.010914, 8.366599], [9.005643, 5.025268, 7.341267], [9.07364, 8.029957, 6.42762], [0.788636, 5.995555, 5.19449]]}}, {"cell": "Σ5(310) tilt boundary with one Pt", "site": "in place of one W, 0.2 Å from site 1, with like sites only 2.57 Å apart, 12 neighbours at 2.56–3.28 Å and the next at 3.65", "energy_from_the_grain_eV": -1.359, "k_mesh": [4, 3, 2], "energy_eV": -1125019.5623359021, "stress_GPa": [[5.5481, 0.0406, -0.4468], [0.0406, 3.7836, 0.1575], [-0.4468, 0.1575, 0.3462]], "total_site_moment_bohr_magnetons": 0.0, "start_made_by": "relaxation in the learned potential PET-OMat", "start_angstrom": {"symbols": ["W", "W", "W", "W", "W", "W", "W", "W", "W", "W", "W", "W", "W", "W", "W", "W", "W", "W", "W", "W", "W", "W", "W", "W", "W", "W", "W", "W", "W", "W", "W", "W", "W", "W", "W", "W", "W", "W", "W", "W", "W", "W", "W", "W", "W", "W", "W", "W", "W", "W", "W", "W", "W", "W", "W", "W", "W", "W", "W", "W", "W", "W", "W", "W", "W", "W", "W", "W", "W", "W", "W", "W", "W", "W", "W", "W", "W", "W", "W", "W", "W", "W", "W", "W", "W", "W", "W", "W", "W", "W", "W", "Pt", "W", "W", "W", "W", "W", "W", "W", "W", "W", "W", "W", "W", "W", "W", "W", "W"], "cell": [[9.5064, 0.0, 0.0], [0.0, 10.020625, 0.0], [0.0, 0.0, 18.675206]], "positions": [[2.37201, 4.024812, 14.562884], [3.615294, 1.986497, 15.775674], [3.723246, 4.96206, 16.68896], [2.099835, 3.017468, 17.704177], [0.514901, 1.000943, 0.037855], [3.684832, 4.017278, 1.016198], [2.095857, 2.001885, 2.024229], [2.094047, 5.027762, 3.042465], [3.608826, 3.022208, 3.963652], [1.124312, 2.01085, 13.297928], [2.639691, 0.004196, 12.391963], [2.646923, 3.031927, 11.363455], [1.065975, 1.00463, 10.355832], [8.988134, 9.034172, 9.376844], [2.651986, 2.00422, 8.372483], [1.07082, 0.017318, 7.344935], [1.137459, 3.022807, 6.433906], [2.37559, 0.991071, 5.20156], [3.96561, 9.104767, 14.519117], [5.191247, 7.02435, 15.780984], [5.272383, -0.010816, 16.691776], [3.720508, 8.041462, 17.753575], [2.10567, 6.019741, 0.021612], [5.277339, 9.034064, 1.036419], [3.682702, 7.007282, 2.029587], [3.676611, 0.015823, 3.055328], [5.192975, 8.028725, 3.967405], [2.659062, 7.001563, 13.33231], [4.210826, 5.032159, 12.409009], [4.216052, 8.032487, 11.384254], [2.646131, 6.019228, 10.365529], [1.065592, 4.025224, 9.379938], [4.234401, 7.015916, 8.376409], [2.65314, 5.028583, 7.348597], [2.72398, 8.03144, 6.433943], [3.959176, 5.996287, 5.200933], [5.538242, 4.042214, 14.542805], [6.78519, 2.00106, 15.771433], [6.866834, 5.016745, 16.670945], [5.279906, 3.008119, 17.713806], [3.680445, 0.999434, 0.040968], [6.855363, 4.020679, 1.01369], [5.26497, 2.001083, 2.030259], [5.262172, 5.026088, 3.051858], [6.780816, 3.023851, 3.961776], [4.291539, 2.013293, 13.302624], [5.813591, 0.005536, 12.392037], [5.812918, 3.029326, 11.366212], [4.23358, 1.004929, 10.359705], [2.651123, 9.032693, 9.382625], [5.81936, 2.00506, 8.372828], [4.238324, 0.017984, 7.346678], [4.305199, 3.023977, 6.435717], [5.54437, 0.993874, 5.203079], [7.118754, 9.047614, 14.541195], [8.406579, 7.027914, 15.769682], [8.439911, -0.006733, 16.68326], [6.861244, 8.028051, 17.706263], [5.272957, 6.008428, 0.039017], [8.428319, 9.035088, 1.031494], [6.852895, 7.008762, 2.024263], [6.846688, 0.016991, 3.059996], [8.363663, 8.029211, 3.965093], [5.872457, 7.020185, 13.307141], [7.389962, 5.012052, 12.391697], [7.390269, 8.039523, 11.356592], [5.812044, 6.018473, 10.361651], [4.23344, 4.027028, 9.384377], [7.402841, 7.014526, 8.370871], [5.821344, 5.029116, 7.347824], [5.891333, 8.032169, 6.435462], [7.128685, 5.997383, 5.198973], [8.716476, 4.044391, 14.542219], [0.45022, 1.986993, 15.771542], [0.533114, 5.006844, 16.660078], [8.437597, 3.018331, 17.706319], [6.853722, 0.999189, 0.04358], [0.51562, 4.022404, 1.008078], [8.435378, 2.002422, 2.027314], [8.434359, 5.027167, 3.049115], [0.4437, 3.022942, 3.960671], [7.465099, 2.009964, 13.298307], [8.980461, 0.002971, 12.383067], [8.982204, 3.02683, 11.361239], [7.400101, 1.007493, 10.352697], [5.815819, 9.035283, 9.379506], [8.989251, 2.004513, 8.370588], [7.407275, 0.017498, 7.344817], [7.473655, 3.023284, 6.434395], [8.714539, 0.992793, 5.200823], [0.774268, 9.106888, 14.502586], [2.123115, 7.019566, 15.8266], [2.10529, -0.04404, 16.670326], [0.503688, 8.043933, 17.730015], [8.443547, 6.011104, 0.03079], [2.096931, 9.029091, 1.021624], [0.513729, 7.010115, 2.022694], [0.509459, 0.01627, 3.053241], [2.024482, 8.027854, 3.962786], [9.008883, 7.020873, 13.275072], [1.051937, 5.016352, 12.393445], [1.063316, 8.030551, 11.368272], [8.983144, 6.01579, 10.35193], [7.401485, 4.025555, 9.379524], [1.067398, 7.014169, 8.372226], [8.990639, 5.028085, 7.344874], [9.061501, 8.031423, 6.433331], [0.792021, 5.995464, 5.19868]]}, "relaxed_by_dft_angstrom": {"symbols": ["W", "W", "W", "W", "W", "W", "W", "W", "W", "W", "W", "W", "W", "W", "W", "W", "W", "W", "W", "W", "W", "W", "W", "W", "W", "W", "W", "W", "W", "W", "W", "W", "W", "W", "W", "W", "W", "W", "W", "W", "W", "W", "W", "W", "W", "W", "W", "W", "W", "W", "W", "W", "W", "W", "W", "W", "W", "W", "W", "W", "W", "W", "W", "W", "W", "W", "W", "W", "W", "W", "W", "W", "W", "W", "W", "W", "W", "W", "W", "W", "W", "W", "W", "W", "W", "W", "W", "W", "W", "W", "W", "Pt", "W", "W", "W", "W", "W", "W", "W", "W", "W", "W", "W", "W", "W", "W", "W", "W"], "cell": [[9.5064, 0.0, 0.0], [0.0, 10.020625, 0.0], [0.0, 0.0, 18.675206]], "positions": [[2.359222, 4.047754, 14.573883], [3.606219, 1.982742, 15.770196], [3.71022, 4.96274, 16.699192], [2.087888, 3.010389, 17.700908], [0.507019, 0.996544, 0.039024], [3.674733, 4.013362, 1.01882], [2.087142, 1.99703, 2.025325], [2.087761, 5.025882, 3.035128], [3.598113, 3.019074, 3.967892], [1.129898, 2.020809, 13.295595], [2.641723, 0.010406, 12.387132], [2.656169, 3.033568, 11.362035], [1.073922, 1.007165, 10.351694], [8.995844, 9.03416, 9.376046], [2.660799, 2.004703, 8.370815], [1.076716, 0.01792, 7.344694], [1.147006, 3.02301, 6.433952], [2.372177, 0.986868, 5.203137], [3.978241, 9.113542, 14.508399], [5.168368, 7.026406, 15.777247], [5.266288, -0.014133, 16.697426], [3.711285, 8.040202, 17.7601], [2.098036, 6.014174, 0.019554], [5.266806, 9.030133, 1.038146], [3.675844, 7.002304, 2.03443], [3.66684, 0.014289, 3.055117], [5.178169, 8.025583, 3.974601], [2.659191, 7.013592, 13.311189], [4.215155, 5.033921, 12.419419], [4.227419, 8.032162, 11.384595], [2.655199, 6.016571, 10.361481], [1.074761, 4.025552, 9.378113], [4.245043, 7.017083, 8.377719], [2.659451, 5.028515, 7.348117], [2.732957, 8.029982, 6.433622], [3.957332, 5.990683, 5.199157], [5.528258, 4.031267, 14.550003], [6.782923, 1.994869, 15.772572], [6.861187, 5.01678, 16.670432], [5.268526, 3.00782, 17.710712], [3.672456, 0.997627, 0.04023], [6.848191, 4.018175, 1.012395], [5.257374, 1.9986, 2.03283], [5.25737, 5.020462, 3.055037], [6.777216, 3.017522, 3.957538], [4.294744, 2.01861, 13.300253], [5.821761, 0.007971, 12.389573], [5.822764, 3.031253, 11.367851], [4.240659, 1.007626, 10.356183], [2.658621, 9.034551, 9.380278], [5.828104, 2.004929, 8.36975], [4.246029, 0.017874, 7.345225], [4.312468, 3.02439, 6.435507], [5.546068, 0.994338, 5.20346], [7.121534, 9.066952, 14.53656], [8.380735, 7.023596, 15.774181], [8.435241, -0.014221, 16.69013], [6.850113, 8.023856, 17.705795], [5.263513, 6.00359, 0.041229], [8.422727, 9.031754, 1.032485], [6.844095, 7.00412, 2.027556], [6.839021, 0.015208, 3.056313], [8.354078, 8.025598, 3.96966], [5.894547, 7.022418, 13.312071], [7.400329, 5.01181, 12.401214], [7.399904, 8.037947, 11.361439], [5.82099, 6.018343, 10.366833], [4.242798, 4.029883, 9.385742], [7.411799, 7.014119, 8.371849], [5.82686, 5.02966, 7.349892], [5.900292, 8.029948, 6.43608], [7.123871, 5.99024, 5.19554], [8.713645, 4.033506, 14.551135], [0.448026, 1.972229, 15.77347], [0.548669, 5.024344, 16.647523], [8.431002, 3.015276, 17.702117], [6.84732, 0.998864, 0.042038], [0.508182, 4.022604, 1.005347], [8.428647, 2.000841, 2.027596], [8.427805, 5.022948, 3.051289], [0.437432, 3.018263, 3.962909], [7.470721, 2.010754, 13.299424], [8.985326, 0.009231, 12.371926], [8.988621, 3.031019, 11.361798], [7.405393, 1.007309, 10.347707], [5.824929, 9.034992, 9.378658], [8.996366, 2.005193, 8.368409], [7.413832, 0.018563, 7.342155], [7.481791, 3.027475, 6.432003], [8.709679, 0.988469, 5.198025], [0.767102, 9.152321, 14.48213], [2.155048, 7.062371, 15.822297], [2.103041, -0.052681, 16.679311], [0.491973, 8.033553, 17.726378], [8.436169, 6.008508, 0.032215], [2.089115, 9.022406, 1.023056], [0.506125, 7.006214, 2.025427], [0.499865, 0.013241, 3.052174], [2.013336, 8.024336, 3.969288], [9.02566, 7.022748, 13.29117], [1.056228, 5.013963, 12.388454], [1.071609, 8.033065, 11.368507], [8.989525, 6.016414, 10.355383], [7.410427, 4.026235, 9.381184], [1.075894, 7.013241, 8.372084], [8.996282, 5.029901, 7.346193], [9.071093, 8.029582, 6.430424], [0.791894, 5.990999, 5.200491]]}}, {"cell": "Σ5(310) tilt boundary with one Pt", "site": "in place of one W, 0.3 Å from site 2, 14 neighbours at 2.64–3.45 Å and the next at 4.08", "energy_from_the_grain_eV": -1.116, "k_mesh": [4, 3, 2], "energy_eV": -1125019.3199099065, "stress_GPa": [[5.5461, 0.0, 0.0402], [0.0, 3.6436, 0.0], [0.0402, 0.0, 0.366]], "total_site_moment_bohr_magnetons": 0.0, "start_made_by": "relaxation in the learned potential PET-OMat", "start_angstrom": {"symbols": ["W", "W", "W", "W", "W", "W", "W", "W", "W", "W", "W", "W", "W", "W", "W", "W", "W", "W", "W", "W", "W", "W", "W", "W", "W", "W", "W", "W", "W", "W", "W", "W", "W", "W", "W", "W", "W", "W", "W", "W", "W", "W", "W", "W", "W", "W", "W", "W", "W", "W", "W", "W", "W", "W", "W", "W", "W", "W", "W", "W", "W", "W", "W", "W", "W", "W", "W", "W", "W", "W", "W", "Pt", "W", "W", "W", "W", "W", "W", "W", "W", "W", "W", "W", "W", "W", "W", "W", "W", "W", "W", "W", "W", "W", "W", "W", "W", "W", "W", "W", "W", "W", "W", "W", "W", "W", "W", "W", "W"], "cell": [[9.5064, 0.0, 0.0], [0.0, 10.020625, 0.0], [0.0, 0.0, 18.675206]], "positions": [[2.374177, 4.037936, 14.537868], [3.600753, 2.004363, 15.770853], [3.667309, 5.009879, 16.681617], [2.08414, 3.023334, 17.707102], [0.498879, 1.003476, 0.043982], [3.665181, 4.019671, 1.01613], [2.085826, 2.003674, 2.029404], [2.082645, 5.032309, 3.054508], [3.603334, 3.03208, 3.968534], [1.147602, 2.004363, 13.304885], [2.664733, -0.000529, 12.389135], [2.664213, 3.023334, 11.368634], [1.082523, 1.003925, 10.358], [9.00343, 9.034601, 9.380781], [2.662527, 2.003674, 8.371127], [1.074921, 0.017525, 7.340295], [1.14502, 3.03208, 6.431997], [2.374177, 0.995554, 5.200265], [3.958481, 9.052051, 14.537559], [5.182968, 7.017052, 15.770339], [5.252249, -5.1e-05, 16.685011], [3.666898, 8.035283, 17.71002], [2.081192, 6.015598, 0.043231], [5.251323, 9.034601, 1.01975], [3.666919, 7.013849, 2.028759], [3.673433, 0.017525, 3.060236], [5.187773, 8.032117, 3.964168], [2.733121, 7.017473, 13.304499], [4.248529, 5.009942, 12.395235], [4.250095, 8.035118, 11.364748], [2.667161, 6.015598, 10.3573], [1.083172, 4.019671, 9.384401], [4.255206, 7.014495, 8.371169], [2.665709, 5.032309, 7.346023], [2.729024, 8.025307, 6.432307], [3.987689, 6.011506, 5.214258], [5.542788, 4.037116, 14.537978], [6.769611, 2.004567, 15.771437], [6.836724, 5.010513, 16.681767], [5.252384, 3.024131, 17.711059], [3.66583, 1.003925, 0.042531], [6.838734, 4.02415, 1.018621], [5.254704, 2.002414, 2.03216], [5.234887, 5.031255, 3.033546], [6.766756, 3.032601, 3.960966], [4.316734, 2.004084, 13.304322], [5.833526, -0.00026, 12.389229], [5.833373, 3.024188, 11.365226], [4.249474, 1.003476, 10.356549], [2.666275, 9.032935, 9.374208], [5.833756, 2.003632, 8.370702], [4.244596, 0.020796, 7.338734], [4.322419, 3.036052, 6.440701], [5.543654, 1.001451, 5.200417], [7.127377, 9.05262, 14.537868], [8.352605, 7.017556, 15.77023], [8.421228, -0.00026, 16.686507], [6.836334, 8.035332, 17.709363], [5.249202, 6.014518, 0.036766], [8.420462, 9.033642, 1.02421], [6.831964, 7.018988, 2.013861], [6.842081, 0.018589, 3.060441], [8.347103, 8.036056, 3.951299], [5.902149, 7.017556, 13.305508], [7.41803, 5.010513, 12.39397], [7.418419, 8.035332, 11.366374], [5.833474, 6.014314, 10.364313], [4.241962, 4.018614, 9.388846], [7.422789, 7.018988, 8.38667], [5.833488, 5.028768, 7.378732], [5.907651, 8.036056, 6.449232], [7.127377, 5.857448, 5.200265], [8.711966, 4.037116, 14.537759], [0.43162, 2.004084, 15.771416], [0.499825, 5.009942, 16.680502], [8.421381, 3.024188, 17.710511], [6.835745, 1.004394, 0.04384], [0.506392, 4.018614, 1.011684], [8.420997, 2.003632, 2.029829], [8.421266, 5.028768, 3.021798], [0.425935, 3.036052, 3.959831], [7.485143, 2.004567, 13.3043], [9.002505, -5.1e-05, 12.390725], [9.002369, 3.024131, 11.364677], [7.419008, 1.004394, 10.35669], [5.834292, 9.033642, 9.376321], [9.000049, 2.002414, 8.368371], [7.412673, 0.018589, 7.34009], [7.487998, 3.032601, 6.439566], [8.7111, 1.001451, 5.200114], [0.789874, 9.052051, 14.538178], [2.015233, 7.017473, 15.771239], [2.083621, -0.000529, 16.686602], [0.498258, 8.035118, 17.710989], [8.421279, 6.014314, 0.036217], [2.082078, 9.032935, 1.026322], [0.493147, 7.014495, 2.029362], [0.503758, 0.020796, 3.061796], [2.01933, 8.025307, 3.968225], [9.071786, 7.017052, 13.305399], [1.081045, 5.009879, 12.39412], [1.081455, 8.035283, 11.365717], [9.005551, 6.014518, 10.363765], [7.416019, 4.02415, 9.381909], [1.081435, 7.013849, 8.371772], [9.019868, 5.031255, 7.366985], [9.066982, 8.032117, 6.436364], [0.760665, 6.011506, 5.186272]]}, "relaxed_by_dft_angstrom": {"symbols": ["W", "W", "W", "W", "W", "W", "W", "W", "W", "W", "W", "W", "W", "W", "W", "W", "W", "W", "W", "W", "W", "W", "W", "W", "W", "W", "W", "W", "W", "W", "W", "W", "W", "W", "W", "W", "W", "W", "W", "W", "W", "W", "W", "W", "W", "W", "W", "W", "W", "W", "W", "W", "W", "W", "W", "W", "W", "W", "W", "W", "W", "W", "W", "W", "W", "W", "W", "W", "W", "W", "W", "Pt", "W", "W", "W", "W", "W", "W", "W", "W", "W", "W", "W", "W", "W", "W", "W", "W", "W", "W", "W", "W", "W", "W", "W", "W", "W", "W", "W", "W", "W", "W", "W", "W", "W", "W", "W", "W"], "cell": [[9.5064, 0.0, 0.0], [0.0, 10.020625, 0.0], [0.0, 0.0, 18.675206]], "positions": [[2.374177, 4.040725, 14.537868], [3.593708, 2.004825, 15.771045], [3.659915, 5.008799, 16.683546], [2.074007, 3.022285, 17.710336], [0.488585, 1.002241, 0.045038], [3.659247, 4.021169, 1.019757], [2.07514, 2.002328, 2.032842], [2.083884, 5.036201, 3.058243], [3.602211, 3.032383, 3.969374], [1.154645, 2.004825, 13.304692], [2.673639, 0.001263, 12.386539], [2.674347, 3.022285, 11.365401], [1.092531, 1.005463, 10.355842], [9.014707, 9.038915, 9.380608], [2.673214, 2.002328, 8.367689], [1.084303, 0.019193, 7.339531], [1.146143, 3.032383, 6.431157], [2.374177, 0.996746, 5.200265], [3.95912, 9.052022, 14.537576], [5.172885, 7.018752, 15.770899], [5.244388, 0.000112, 16.687703], [3.656366, 8.035633, 17.710472], [2.071805, 6.016984, 0.043488], [5.240047, 9.038915, 1.019923], [3.653649, 7.015423, 2.029564], [3.664051, 0.019193, 3.060999], [5.163354, 8.045752, 3.967895], [2.740854, 7.017877, 13.3037], [4.255391, 5.010431, 12.394273], [4.259935, 8.035677, 11.366254], [2.676549, 6.016984, 10.357043], [1.089106, 4.021169, 9.380774], [4.267619, 7.01296, 8.36935], [2.66447, 5.036201, 7.342288], [2.748436, 8.030988, 6.431693], [3.990113, 6.014289, 5.228107], [5.543352, 4.03981, 14.536293], [6.760619, 2.004518, 15.770368], [6.829366, 5.010355, 16.681845], [5.243274, 3.023838, 17.711964], [3.655823, 1.005463, 0.044689], [6.83473, 4.027033, 1.01872], [5.247935, 2.008114, 2.036667], [5.23812, 5.045519, 3.039104], [6.772984, 3.0367, 3.961502], [4.326442, 2.002614, 13.306947], [5.841965, -0.001016, 12.383705], [5.84307, 3.024374, 11.368183], [4.259769, 1.002241, 10.355493], [2.677617, 9.033037, 9.373842], [5.840988, 2.003938, 8.370972], [4.262093, 0.015942, 7.334999], [4.324861, 3.040383, 6.439797], [5.54301, 1.01358, 5.208871], [7.127377, 9.060981, 14.537868], [8.340195, 7.020963, 15.765925], [8.412789, -0.001016, 16.692032], [6.826755, 8.035224, 17.714253], [5.239757, 6.015692, 0.03732], [8.409657, 9.031606, 1.035135], [6.815945, 7.02234, 2.020461], [6.835997, 0.016526, 3.069789], [8.294317, 8.001304, 3.9913], [5.914559, 7.020963, 13.309811], [7.425387, 5.010355, 12.393891], [7.427999, 8.035224, 11.361484], [5.843097, 6.01684, 10.368424], [4.248746, 4.017283, 9.390224], [7.438809, 7.02234, 8.38007], [5.834684, 5.036409, 7.397152], [5.960436, 8.001304, 6.409231], [7.127377, 5.731318, 5.200265], [8.711402, 4.03981, 14.539444], [0.421912, 2.002614, 15.76879], [0.492963, 5.010431, 16.681464], [8.411684, 3.024374, 17.707554], [6.826011, 1.006449, 0.046691], [0.499608, 4.017283, 1.010307], [8.413765, 2.003938, 2.029559], [8.42007, 5.036409, 3.003379], [0.423493, 3.040383, 3.960734], [7.494135, 2.004518, 13.305369], [9.010366, 0.000112, 12.388034], [9.011479, 3.023838, 11.363773], [7.428742, 1.006449, 10.35384], [5.845097, 9.031606, 9.365395], [9.006819, 2.008114, 8.363864], [7.418756, 0.016526, 7.330742], [7.48177, 3.0367, 6.439029], [8.711744, 1.01358, 5.19166], [0.789234, 9.052022, 14.538161], [2.0075, 7.017877, 15.772037], [2.074715, 0.001263, 16.689198], [0.488419, 8.035677, 17.709482], [8.411657, 6.01684, 0.032107], [2.070737, 9.033037, 1.026689], [0.480735, 7.01296, 2.031181], [0.486261, 0.015942, 3.065532], [1.999918, 8.030988, 3.968838], [9.081868, 7.018752, 13.304838], [1.088439, 5.008799, 12.392191], [1.091988, 8.035633, 11.365265], [9.014996, 6.015692, 10.363211], [7.420023, 4.027033, 9.381811], [1.094705, 7.015423, 8.370967], [9.016634, 5.045519, 7.361427], [9.0914, 8.045752, 6.432636], [0.75824, 6.014289, 5.172424]]}}, {"cell": "clean Σ5(210) tilt boundary", "k_mesh": [4, 5, 2], "energy_eV": -873348.3189772194, "stress_GPa": [[3.3706, -0.0, -0.0], [-0.0, 5.5311, -0.2072], [-0.0, -0.2072, -0.4242]], "total_site_moment_bohr_magnetons": 0.0, "start_made_by": "relaxation in the learned potential PET-OMat", "start_angstrom": {"symbols": ["W", "W", "W", "W", "W", "W", "W", "W", "W", "W", "W", "W", "W", "W", "W", "W", "W", "W", "W", "W", "W", "W", "W", "W", "W", "W", "W", "W", "W", "W", "W", "W", "W", "W", "W", "W", "W", "W", "W", "W", "W", "W", "W", "W", "W", "W", "W", "W", "W", "W", "W", "W", "W", "W", "W", "W", "W", "W", "W", "W", "W", "W", "W", "W", "W", "W", "W", "W", "W", "W", "W", "W", "W", "W", "W", "W", "W", "W", "W", "W", "W", "W", "W", "W"], "cell": [[9.5064, 0.0, 0.0], [0.0, 7.085652, -0.0], [0.0, 3.306638, 20.520443]], "positions": [[3.970209, 3.600212, 15.519647], [0.779628, 8.123897, 16.835357], [2.358479, 5.814654, 17.08991], [0.761426, 3.705088, 18.057112], [2.355851, 8.637612, 18.879548], [0.770476, 6.485884, 19.421484], [2.352271, 4.395196, 20.117152], [0.767871, 5.997324, 0.43363], [2.354876, 3.906635, 1.129298], [0.771451, 1.754907, 1.671234], [2.345826, 6.687431, 2.49367], [0.774079, 4.577866, 3.460872], [2.364028, 2.268622, 3.715425], [8.723409, 6.792307, 5.031135], [2.373225, 8.440734, 14.781387], [0.788469, 6.260238, 14.281491], [2.377151, 4.167662, 13.43645], [0.790632, 9.103131, 12.713477], [2.374877, 6.957608, 12.073892], [0.790309, 4.85036, 11.343354], [2.374733, 2.725587, 10.60598], [0.790333, 7.666932, 9.944802], [2.374709, 5.542159, 9.207428], [0.790477, 3.434911, 8.47689], [2.375032, 1.289388, 7.837305], [0.792751, 6.224857, 7.114332], [2.372869, 4.132281, 6.269291], [0.788825, 1.951785, 5.769395], [7.139009, 3.600212, 15.519647], [3.948428, 8.123897, 16.835357], [5.527279, 5.814654, 17.08991], [3.930226, 3.705088, 18.057112], [5.524651, 8.637612, 18.879548], [3.939276, 6.485884, 19.421484], [5.521071, 4.395196, 20.117152], [3.936671, 5.997324, 0.43363], [5.523676, 3.906635, 1.129298], [3.940251, 1.754907, 1.671234], [5.514626, 6.687431, 2.49367], [3.942879, 4.577866, 3.460872], [5.532828, 2.268622, 3.715425], [2.385809, 6.792307, 5.031135], [5.542025, 8.440734, 14.781387], [3.957269, 6.260238, 14.281491], [5.545951, 4.167662, 13.43645], [3.959432, 9.103131, 12.713477], [5.543677, 6.957608, 12.073892], [3.959109, 4.85036, 11.343354], [5.543533, 2.725587, 10.60598], [3.959133, 7.666932, 9.944802], [5.543509, 5.542159, 9.207428], [3.959277, 3.434911, 8.47689], [5.543832, 1.289388, 7.837305], [3.961551, 6.224857, 7.114332], [5.541669, 4.132281, 6.269291], [3.957625, 1.951785, 5.769395], [0.801409, 3.600212, 15.519647], [7.117228, 8.123897, 16.835357], [8.696079, 5.814654, 17.08991], [7.099026, 3.705088, 18.057112], [8.693451, 8.637612, 18.879548], [7.108076, 6.485884, 19.421484], [8.689871, 4.395196, 20.117152], [7.105471, 5.997324, 0.43363], [8.692476, 3.906635, 1.129298], [7.109051, 1.754907, 1.671234], [8.683426, 6.687431, 2.49367], [7.111679, 4.577866, 3.460872], [8.701628, 2.268622, 3.715425], [5.554609, 6.792307, 5.031135], [8.710825, 8.440734, 14.781387], [7.126069, 6.260238, 14.281491], [8.714751, 4.167662, 13.43645], [7.128232, 9.103131, 12.713477], [8.712477, 6.957608, 12.073892], [7.127909, 4.85036, 11.343354], [8.712333, 2.725587, 10.60598], [7.127933, 7.666932, 9.944802], [8.712309, 5.542159, 9.207428], [7.128077, 3.434911, 8.47689], [8.712632, 1.289388, 7.837305], [7.130351, 6.224857, 7.114332], [8.710469, 4.132281, 6.269291], [7.126425, 1.951785, 5.769395]]}, "relaxed_by_dft_angstrom": {"symbols": ["W", "W", "W", "W", "W", "W", "W", "W", "W", "W", "W", "W", "W", "W", "W", "W", "W", "W", "W", "W", "W", "W", "W", "W", "W", "W", "W", "W", "W", "W", "W", "W", "W", "W", "W", "W", "W", "W", "W", "W", "W", "W", "W", "W", "W", "W", "W", "W", "W", "W", "W", "W", "W", "W", "W", "W", "W", "W", "W", "W", "W", "W", "W", "W", "W", "W", "W", "W", "W", "W", "W", "W", "W", "W", "W", "W", "W", "W", "W", "W", "W", "W", "W", "W"], "cell": [[9.5064, 0.0, 0.0], [0.0, 7.085652, 0.0], [0.0, 3.306638, 20.520443]], "positions": [[3.996915, 3.588903, 15.539296], [0.775267, 8.171619, 16.817255], [2.34788, 5.810677, 17.122332], [0.736823, 3.701571, 18.064305], [2.341086, 8.6205, 18.886133], [0.757346, 6.487982, 19.422564], [2.335511, 4.38627, 20.125752], [0.751111, 6.006249, 0.42503], [2.341746, 3.904537, 1.128218], [0.756686, 1.772019, 1.664649], [2.321223, 6.690948, 2.486477], [0.76348, 4.581842, 3.42845], [2.359667, 2.2209, 3.733527], [8.750115, 6.803617, 5.011486], [2.380183, 8.383916, 14.762069], [0.794782, 6.221426, 14.262288], [2.389247, 4.145923, 13.441897], [0.799712, 9.100869, 12.711982], [2.382005, 6.95183, 12.055969], [0.797826, 4.84338, 11.342468], [2.383155, 2.723658, 10.603787], [0.798755, 7.668861, 9.946995], [2.382226, 5.549139, 9.208314], [0.797605, 3.440689, 8.494813], [2.384112, 1.29165, 7.8388], [0.804847, 6.246596, 7.108885], [2.379182, 4.171093, 6.288494], [0.795783, 2.008603, 5.788713], [7.165715, 3.588903, 15.539296], [3.944067, 8.171619, 16.817255], [5.51668, 5.810677, 17.122332], [3.905623, 3.701571, 18.064305], [5.509886, 8.6205, 18.886133], [3.926146, 6.487982, 19.422564], [5.504311, 4.38627, 20.125752], [3.919911, 6.006249, 0.42503], [5.510546, 3.904537, 1.128218], [3.925486, 1.772019, 1.664649], [5.490023, 6.690948, 2.486477], [3.93228, 4.581842, 3.42845], [5.528467, 2.2209, 3.733527], [2.412515, 6.803617, 5.011486], [5.548983, 8.383916, 14.762069], [3.963582, 6.221426, 14.262288], [5.558047, 4.145923, 13.441897], [3.968512, 9.100869, 12.711982], [5.550805, 6.95183, 12.055969], [3.966626, 4.84338, 11.342468], [5.551955, 2.723658, 10.603787], [3.967555, 7.668861, 9.946995], [5.551026, 5.549139, 9.208314], [3.966405, 3.440689, 8.494813], [5.552912, 1.29165, 7.8388], [3.973647, 6.246596, 7.108885], [5.547982, 4.171093, 6.288494], [3.964583, 2.008603, 5.788713], [0.828115, 3.588903, 15.539296], [7.112867, 8.171619, 16.817255], [8.68548, 5.810677, 17.122332], [7.074423, 3.701571, 18.064305], [8.678686, 8.6205, 18.886133], [7.094946, 6.487982, 19.422564], [8.673111, 4.38627, 20.125752], [7.088711, 6.006249, 0.42503], [8.679346, 3.904537, 1.128218], [7.094286, 1.772019, 1.664649], [8.658823, 6.690948, 2.486477], [7.10108, 4.581842, 3.42845], [8.697267, 2.2209, 3.733527], [5.581315, 6.803617, 5.011486], [8.717783, 8.383916, 14.762069], [7.132382, 6.221426, 14.262288], [8.726847, 4.145923, 13.441897], [7.137312, 9.100869, 12.711982], [8.719605, 6.95183, 12.055969], [7.135426, 4.84338, 11.342468], [8.720755, 2.723658, 10.603787], [7.136355, 7.668861, 9.946995], [8.719826, 5.549139, 9.208314], [7.135205, 3.440689, 8.494813], [8.721712, 1.29165, 7.8388], [7.142447, 6.246596, 7.108885], [8.716782, 4.171093, 6.288494], [7.133383, 2.008603, 5.788713]]}}, {"cell": "Σ5(210) tilt boundary with one Pt", "site": "in place of one W, 0.1 Å from site 4, 12 neighbours at 2.56–3.19 Å and the next at 4.09", "energy_from_the_grain_eV": -2.245, "k_mesh": [4, 5, 2], "energy_eV": -875489.0842571494, "stress_GPa": [[3.7583, -0.0222, -0.2235], [-0.0222, 5.4969, 0.6166], [-0.2235, 0.6166, -0.6244]], "total_site_moment_bohr_magnetons": 0.0, "start_made_by": "relaxation in the learned potential PET-OMat", "start_angstrom": {"symbols": ["W", "W", "W", "Pt", "W", "W", "W", "W", "W", "W", "W", "W", "W", "W", "W", "W", "W", "W", "W", "W", "W", "W", "W", "W", "W", "W", "W", "W", "W", "W", "W", "W", "W", "W", "W", "W", "W", "W", "W", "W", "W", "W", "W", "W", "W", "W", "W", "W", "W", "W", "W", "W", "W", "W", "W", "W", "W", "W", "W", "W", "W", "W", "W", "W", "W", "W", "W", "W", "W", "W", "W", "W", "W", "W", "W", "W", "W", "W", "W", "W", "W", "W", "W", "W"], "cell": [[9.5064, 0.0, 0.0], [0.0, 7.085652, 0.0], [0.0, 3.306638, 20.520443]], "positions": [[4.030227, 3.58191, 15.563258], [0.780647, 8.031565, 16.831344], [2.374893, 5.703073, 16.558274], [0.760333, 3.625089, 18.138218], [2.35656, 8.530943, 18.906037], [0.771851, 6.385274, 19.404786], [2.363387, 4.331709, 20.174068], [0.768207, 5.945222, 0.440341], [2.352046, 3.850321, 1.133671], [0.770218, 1.727641, 1.685622], [2.345671, 6.6533, 2.49818], [0.774393, 4.556697, 3.433435], [2.364665, 2.20484, 3.75145], [8.738493, 6.811309, 5.023384], [2.377287, 8.45647, 14.790467], [0.791351, 6.294422, 14.238047], [2.379707, 4.219096, 13.506443], [0.794126, 9.171578, 12.742111], [2.377215, 7.023084, 12.062986], [0.792556, 4.903824, 11.372812], [2.376191, 2.78825, 10.62851], [0.793465, 7.730136, 9.960288], [2.375569, 5.60109, 9.228327], [0.792169, 3.491503, 8.511996], [2.377983, 1.338075, 7.857948], [0.797148, 6.289937, 7.130917], [2.375084, 4.20587, 6.298716], [0.792004, 2.039854, 5.810442], [7.099743, 3.58191, 15.563258], [3.936785, 8.083405, 16.836115], [5.527593, 5.704783, 17.222283], [3.889556, 3.62487, 18.107314], [5.523418, 8.566911, 18.890868], [3.934956, 6.40422, 19.427925], [5.521407, 4.320054, 20.146302], [3.938676, 5.94402, 0.435907], [5.525051, 3.855467, 1.137076], [3.946617, 1.727191, 1.694666], [5.513533, 6.652214, 2.499497], [3.943158, 4.55936, 3.452624], [5.533847, 2.213205, 3.75514], [2.391476, 6.811309, 5.023384], [5.545204, 8.431563, 14.786361], [3.962448, 6.291234, 14.243523], [5.550348, 4.214299, 13.454991], [3.960821, 9.167091, 12.728461], [5.545369, 7.020561, 12.05623], [3.957676, 4.90307, 11.35973], [5.546665, 2.785774, 10.620805], [3.962142, 7.728219, 9.958688], [5.545756, 5.599115, 9.225869], [3.959833, 3.490051, 8.509667], [5.547326, 1.336636, 7.856494], [3.96491, 6.288591, 7.126622], [5.544551, 4.205292, 6.299361], [3.959942, 2.037639, 5.810308], [0.811785, 3.541914, 15.590676], [7.130909, 8.083405, 16.836115], [8.680292, 5.703073, 16.558274], [7.137509, 3.62487, 18.107314], [8.690276, 8.530943, 18.906037], [7.115146, 6.40422, 19.427925], [8.679427, 4.331709, 20.174068], [7.104137, 5.94402, 0.435907], [8.698055, 3.850321, 1.133671], [7.100218, 1.727191, 1.694666], [8.681394, 6.6533, 2.49818], [7.112027, 4.55936, 3.452624], [8.703028, 2.20484, 3.75145], [5.564985, 6.814367, 5.025871], [8.71312, 8.45647, 14.790467], [7.126653, 6.291234, 14.243523], [8.720988, 4.219096, 13.506443], [7.13383, 9.167091, 12.728461], [8.713522, 7.023084, 12.062986], [7.133835, 4.90307, 11.35973], [8.717139, 2.78825, 10.62851], [7.131187, 7.728219, 9.958688], [8.715942, 5.60109, 9.228327], [7.130905, 3.490051, 8.509667], [8.716669, 1.338075, 7.857948], [7.135785, 6.288591, 7.126622], [8.714018, 4.20587, 6.298716], [7.130465, 2.037639, 5.810308]]}, "relaxed_by_dft_angstrom": {"symbols": ["W", "W", "W", "Pt", "W", "W", "W", "W", "W", "W", "W", "W", "W", "W", "W", "W", "W", "W", "W", "W", "W", "W", "W", "W", "W", "W", "W", "W", "W", "W", "W", "W", "W", "W", "W", "W", "W", "W", "W", "W", "W", "W", "W", "W", "W", "W", "W", "W", "W", "W", "W", "W", "W", "W", "W", "W", "W", "W", "W", "W", "W", "W", "W", "W", "W", "W", "W", "W", "W", "W", "W", "W", "W", "W", "W", "W", "W", "W", "W", "W", "W", "W", "W", "W"], "cell": [[9.5064, 0.0, 0.0], [0.0, 7.085652, 0.0], [0.0, 3.306638, 20.520443]], "positions": [[4.025663, 3.583943, 15.558234], [0.779067, 7.970065, 16.83473], [2.393605, 5.672437, 16.472991], [0.768652, 3.623607, 18.133319], [2.344995, 8.518845, 18.903994], [0.759364, 6.367988, 19.432733], [2.349365, 4.326401, 20.172278], [0.751346, 5.938106, 0.436642], [2.33383, 3.834785, 1.135271], [0.754978, 1.701724, 1.692003], [2.311485, 6.639116, 2.496592], [0.762788, 4.54447, 3.4174], [2.360558, 2.199918, 3.757712], [8.777363, 6.820918, 5.017565], [2.376301, 8.493218, 14.788708], [0.79425, 6.319675, 14.239913], [2.373446, 4.228778, 13.493438], [0.798211, 9.175079, 12.733803], [2.382737, 7.030719, 12.064279], [0.800285, 4.918623, 11.366172], [2.385106, 2.797406, 10.626163], [0.801891, 7.73859, 9.95799], [2.384268, 5.612394, 9.224502], [0.801416, 3.503258, 8.512794], [2.388133, 1.35015, 7.859123], [0.814144, 6.299904, 7.131317], [2.384515, 4.216475, 6.299941], [0.800823, 2.053425, 5.813396], [7.111966, 3.584007, 15.543695], [3.929699, 8.078473, 16.854981], [5.520944, 5.67987, 17.231552], [3.897592, 3.595755, 18.128046], [5.510937, 8.54733, 18.907426], [3.926962, 6.389255, 19.438723], [5.50543, 4.305407, 20.164358], [3.920479, 5.928215, 0.450176], [5.510247, 3.844757, 1.152731], [3.92913, 1.705768, 1.703548], [5.48366, 6.638716, 2.512723], [3.932963, 4.537524, 3.460809], [5.529399, 2.215598, 3.760776], [2.431352, 6.818142, 5.01964], [5.548137, 8.46862, 14.797043], [3.963432, 6.327704, 14.253379], [5.552394, 4.232128, 13.462172], [3.96675, 9.172659, 12.731385], [5.551552, 7.025859, 12.064911], [3.968494, 4.916289, 11.36146], [5.55352, 2.796429, 10.626192], [3.971125, 7.738049, 9.960441], [5.553813, 5.60912, 9.221616], [3.969592, 3.503132, 8.507835], [5.558562, 1.350316, 7.859223], [3.982175, 6.301082, 7.131508], [5.552823, 4.216642, 6.292762], [3.97027, 2.049227, 5.810752], [0.800088, 3.521266, 15.580409], [7.131037, 8.068401, 16.854895], [8.679525, 5.676216, 16.478431], [7.083189, 3.587179, 18.120646], [8.686376, 8.524801, 18.897086], [7.100116, 6.386355, 19.432276], [8.663904, 4.325841, 20.157809], [7.089797, 5.927536, 0.445615], [8.684367, 3.835198, 1.129822], [7.089775, 1.704097, 1.699475], [8.656488, 6.638762, 2.494122], [7.100684, 4.53836, 3.456254], [8.695065, 2.201182, 3.755556], [5.600027, 6.826566, 5.033047], [8.717255, 8.490546, 14.789756], [7.132262, 6.32738, 14.251074], [8.731427, 4.22903, 13.48847], [7.136197, 9.170837, 12.728186], [8.722047, 7.030641, 12.063447], [7.136973, 4.916223, 11.360925], [8.722994, 2.797142, 10.625332], [7.138645, 7.737316, 9.959011], [8.723891, 5.612779, 9.223865], [7.139542, 3.503323, 8.507631], [8.728392, 1.349998, 7.859087], [7.153679, 6.300709, 7.128815], [8.720472, 4.217637, 6.300331], [7.139304, 2.050089, 5.810482]]}}, {"cell": "Σ5(210) tilt boundary with one Pt", "site": "in place of one W, 0.1 Å from site 1, 12 neighbours at 2.55–3.19 Å and the next at 4.07", "energy_from_the_grain_eV": -2.199, "k_mesh": [4, 5, 2], "energy_eV": -875489.0368348501, "stress_GPa": [[3.5568, 0.0048, -0.0928], [0.0048, 5.8769, 0.1357], [-0.0928, 0.1357, -0.0822]], "total_site_moment_bohr_magnetons": 0.0, "start_made_by": "relaxation in the learned potential PET-OMat", "start_angstrom": {"symbols": ["W", "W", "W", "W", "W", "W", "W", "W", "W", "W", "W", "W", "W", "W", "W", "W", "W", "W", "W", "W", "W", "W", "W", "W", "W", "W", "W", "W", "Pt", "W", "W", "W", "W", "W", "W", "W", "W", "W", "W", "W", "W", "W", "W", "W", "W", "W", "W", "W", "W", "W", "W", "W", "W", "W", "W", "W", "W", "W", "W", "W", "W", "W", "W", "W", "W", "W", "W", "W", "W", "W", "W", "W", "W", "W", "W", "W", "W", "W", "W", "W", "W", "W", "W", "W"], "cell": [[9.5064, 0.0, 0.0], [0.0, 7.085652, 0.0], [0.0, 3.306638, 20.520443]], "positions": [[4.037807, 3.569837, 15.549127], [0.773941, 8.137194, 16.819459], [2.358793, 5.765473, 17.113466], [0.786207, 3.67182, 18.083338], [2.354618, 8.589628, 18.888047], [0.770767, 6.460798, 19.420151], [2.352607, 4.363918, 20.143379], [0.767627, 5.98436, 0.428709], [2.356251, 3.885936, 1.131582], [0.769143, 1.755803, 1.670539], [2.344733, 6.677693, 2.493167], [0.773836, 4.575911, 3.43235], [2.365047, 2.215998, 3.738663], [8.735182, 6.809087, 5.014598], [2.376404, 8.41525, 14.778247], [0.791885, 6.233906, 14.26572], [2.381548, 4.177342, 13.487123], [0.794199, 9.128356, 12.726086], [2.376569, 6.982258, 12.066217], [0.802118, 4.871354, 11.34679], [2.377865, 2.750601, 10.622384], [0.793289, 7.695326, 9.95462], [2.376956, 5.57191, 9.217508], [0.792338, 3.463074, 8.501663], [2.378526, 1.31332, 7.849526], [0.796713, 6.267086, 7.118538], [2.375751, 4.187642, 6.29385], [0.791396, 2.023434, 5.797033], [7.149385, 3.575115, 15.530596], [3.956152, 8.137194, 16.819459], [5.534556, 5.795176, 17.095283], [3.903259, 3.67182, 18.083338], [5.521817, 8.599801, 18.885603], [3.941734, 6.460798, 19.420151], [5.52661, 4.363369, 20.118834], [3.937586, 5.98436, 0.428709], [5.526207, 3.885161, 1.126612], [3.940092, 1.755803, 1.670539], [5.515597, 6.678742, 2.486143], [3.943749, 4.575911, 3.43235], [5.534445, 2.216874, 3.738233], [2.396185, 6.809961, 5.018454], [5.552461, 8.387471, 14.768653], [3.959616, 6.233906, 14.26572], [5.542782, 4.17659, 13.439176], [3.962852, 9.128356, 12.726086], [5.545576, 6.976584, 12.068981], [3.951793, 4.871354, 11.34679], [5.545451, 2.749666, 10.615821], [3.96244, 7.695326, 9.95462], [5.545959, 5.571864, 9.220795], [3.960799, 3.463074, 8.501663], [5.547806, 1.311689, 7.848124], [3.966382, 6.267086, 7.118538], [5.545091, 4.188188, 6.294567], [3.961411, 2.023434, 5.797033], [0.754562, 3.569837, 15.549127], [7.118247, 8.096565, 16.826532], [8.68943, 5.795176, 17.095283], [7.097933, 3.643382, 18.07412], [8.693818, 8.599801, 18.885603], [7.109451, 6.457565, 19.420835], [8.685003, 4.363369, 20.118834], [7.105807, 5.986711, 0.422305], [8.692694, 3.885161, 1.126612], [7.107818, 1.755568, 1.668988], [8.680268, 6.678742, 2.486143], [7.111993, 4.575002, 3.430643], [8.702048, 2.216874, 3.738233], [5.563587, 6.809087, 5.014598], [8.706746, 8.387471, 14.768653], [7.128951, 6.215428, 14.269014], [8.726713, 4.17659, 13.439176], [7.131726, 9.12792, 12.724484], [8.713961, 6.976584, 12.068981], [7.130156, 4.867467, 11.354963], [8.716679, 2.749666, 10.615821], [7.131065, 7.694973, 9.960547], [8.714352, 5.571864, 9.220795], [7.129769, 3.461788, 8.503878], [8.715645, 1.311689, 7.848124], [7.134748, 6.26712, 7.118564], [8.71281, 4.188188, 6.294567], [7.129604, 2.022893, 5.796559]]}, "relaxed_by_dft_angstrom": {"symbols": ["W", "W", "W", "W", "W", "W", "W", "W", "W", "W", "W", "W", "W", "W", "W", "W", "W", "W", "W", "W", "W", "W", "W", "W", "W", "W", "W", "W", "Pt", "W", "W", "W", "W", "W", "W", "W", "W", "W", "W", "W", "W", "W", "W", "W", "W", "W", "W", "W", "W", "W", "W", "W", "W", "W", "W", "W", "W", "W", "W", "W", "W", "W", "W", "W", "W", "W", "W", "W", "W", "W", "W", "W", "W", "W", "W", "W", "W", "W", "W", "W", "W", "W", "W", "W"], "cell": [[9.5064, 0.0, 0.0], [0.0, 7.085652, 0.0], [0.0, 3.306638, 20.520443]], "positions": [[4.027468, 3.57179, 15.529776], [0.762988, 8.13654, 16.82347], [2.353983, 5.773202, 17.108321], [0.768349, 3.667161, 18.083579], [2.346941, 8.585046, 18.887408], [0.764194, 6.457347, 19.423263], [2.343192, 4.353643, 20.136012], [0.756792, 5.973981, 0.428725], [2.346916, 3.876419, 1.134474], [0.76203, 1.743879, 1.669036], [2.324599, 6.669437, 2.495981], [0.766779, 4.560796, 3.429844], [2.362782, 2.210326, 3.739761], [8.768403, 6.809729, 5.011746], [2.382419, 8.426966, 14.776547], [0.798094, 6.244008, 14.278421], [2.387599, 4.180504, 13.465983], [0.796155, 9.132307, 12.727057], [2.381597, 6.992123, 12.065395], [0.802453, 4.878818, 11.348818], [2.382723, 2.755938, 10.618076], [0.798424, 7.70045, 9.954455], [2.38214, 5.579, 9.21676], [0.799835, 3.470472, 8.49932], [2.38531, 1.318843, 7.854099], [0.807806, 6.27169, 7.12099], [2.380738, 4.188453, 6.300115], [0.798785, 2.027722, 5.799142], [7.120595, 3.583143, 15.506543], [3.961755, 8.138956, 16.824627], [5.527865, 5.785638, 17.118333], [3.892133, 3.668081, 18.071425], [5.51924, 8.592973, 18.890776], [3.931752, 6.45734, 19.420993], [5.520844, 4.358106, 20.109675], [3.926623, 5.975803, 0.425924], [5.514983, 3.875469, 1.130742], [3.929023, 1.743937, 1.667764], [5.499161, 6.666006, 2.488591], [3.93695, 4.562428, 3.427374], [5.53052, 2.209353, 3.741239], [2.417181, 6.814536, 5.020191], [5.5598, 8.421815, 14.775993], [3.956827, 6.242158, 14.274311], [5.54273, 4.184062, 13.42246], [3.969305, 9.130441, 12.723266], [5.555787, 6.982377, 12.075639], [3.960663, 4.878813, 11.34544], [5.55334, 2.753259, 10.611616], [3.968686, 7.699749, 9.952793], [5.553121, 5.578567, 9.219171], [3.965797, 3.470511, 8.498652], [5.55485, 1.316466, 7.847177], [3.975314, 6.271509, 7.120398], [5.5509, 4.193635, 6.292436], [3.966126, 2.028694, 5.799101], [0.808731, 3.563148, 15.536509], [7.1163, 8.042241, 16.842855], [8.684811, 5.786156, 17.116818], [7.09646, 3.624515, 18.059787], [8.684248, 8.590196, 18.891032], [7.100916, 6.447191, 19.434626], [8.669962, 4.357127, 20.114752], [7.094677, 5.979938, 0.429128], [8.683382, 3.874572, 1.130804], [7.098529, 1.743739, 1.671562], [8.658917, 6.665627, 2.488376], [7.104745, 4.561283, 3.428858], [8.700648, 2.209319, 3.741543], [5.570384, 6.811144, 5.012473], [8.700826, 8.433096, 14.780253], [7.132374, 6.239166, 14.263589], [8.733467, 4.185338, 13.443388], [7.135575, 9.132855, 12.721143], [8.715656, 6.98374, 12.079765], [7.136953, 4.870645, 11.352142], [8.720581, 2.754465, 10.61541], [7.137316, 7.698017, 9.961558], [8.719942, 5.579035, 9.220336], [7.13685, 3.467852, 8.499086], [8.723193, 1.31697, 7.84787], [7.145126, 6.272581, 7.113755], [8.718074, 4.193776, 6.292202], [7.135488, 2.027319, 5.795886]]}}, {"cell": "Σ5(210) tilt boundary with one Pt", "site": "in place of one W, 0.2 Å from site 10, with like sites only 2.83 Å apart, 14 neighbours at 2.73–3.41 Å and the next at 4.25", "energy_from_the_grain_eV": -1.702, "k_mesh": [4, 5, 2], "energy_eV": -875488.5408039795, "stress_GPa": [[4.2347, -0.0493, -0.5749], [-0.0493, 4.8551, 0.3295], [-0.5749, 0.3295, -0.3231]], "total_site_moment_bohr_magnetons": 0.0, "start_made_by": "relaxation in the learned potential PET-OMat", "start_angstrom": {"symbols": ["W", "W", "W", "W", "W", "Pt", "W", "W", "W", "W", "W", "W", "W", "W", "W", "W", "W", "W", "W", "W", "W", "W", "W", "W", "W", "W", "W", "W", "W", "W", "W", "W", "W", "W", "W", "W", "W", "W", "W", "W", "W", "W", "W", "W", "W", "W", "W", "W", "W", "W", "W", "W", "W", "W", "W", "W", "W", "W", "W", "W", "W", "W", "W", "W", "W", "W", "W", "W", "W", "W", "W", "W", "W", "W", "W", "W", "W", "W", "W", "W", "W", "W", "W", "W"], "cell": [[9.5064, 0.0, 0.0], [0.0, 7.085652, 0.0], [0.0, 3.306638, 20.520443]], "positions": [[4.008158, 3.562703, 15.57394], [0.780646, 8.056177, 16.851673], [2.375407, 5.624318, 16.534379], [0.760332, 3.653113, 18.132676], [2.346035, 8.607212, 18.932651], [0.77185, 6.329474, 19.141691], [2.367745, 4.333895, 20.167983], [0.768206, 5.983491, 0.470922], [2.335103, 3.877892, 1.12034], [0.770217, 1.762062, 1.668468], [2.357257, 6.671303, 2.510409], [0.774392, 4.579558, 3.456554], [2.361357, 2.224049, 3.741349], [8.741361, 6.817191, 5.033143], [2.370245, 8.424012, 14.795484], [0.79135, 6.272365, 14.235802], [2.384705, 4.195891, 13.494095], [0.794125, 9.148506, 12.738635], [2.379301, 7.003567, 12.064239], [0.792555, 4.885293, 11.373113], [2.377681, 2.769714, 10.629091], [0.793464, 7.713952, 9.960847], [2.376126, 5.586742, 9.230572], [0.792168, 3.477863, 8.513659], [2.378384, 1.327862, 7.85726], [0.797147, 6.279611, 7.133443], [2.376349, 4.19782, 6.301939], [0.792003, 2.035464, 5.805372], [7.121811, 3.562703, 15.57394], [3.909916, 8.107635, 16.865696], [5.527592, 5.766005, 17.201678], [3.922381, 3.664579, 18.11459], [5.523417, 8.580815, 18.902581], [3.910253, 6.448512, 19.433895], [5.521406, 4.3575, 20.151084], [3.942527, 5.966538, 0.445992], [5.52505, 3.872212, 1.138234], [3.938564, 1.751601, 1.680023], [5.513532, 6.670178, 2.503969], [3.946796, 4.57087, 3.460411], [5.533846, 2.221125, 3.747809], [2.388607, 6.817191, 5.033143], [5.545203, 8.408713, 14.810187], [3.966566, 6.271472, 14.257234], [5.550347, 4.190827, 13.466631], [3.964501, 9.14411, 12.73725], [5.545368, 7.001845, 12.064034], [3.958925, 4.885058, 11.365303], [5.546664, 2.768174, 10.627783], [3.963062, 7.712483, 9.961371], [5.545755, 5.585301, 9.228628], [3.960624, 3.476994, 8.512654], [5.547325, 1.328035, 7.855914], [3.96554, 6.280058, 7.131096], [5.54455, 4.198353, 6.300046], [3.958819, 2.033226, 5.804699], [0.811784, 3.531772, 15.588555], [7.157776, 8.107635, 16.865696], [8.679778, 5.624318, 16.534379], [7.104683, 3.664579, 18.11459], [8.700799, 8.607212, 18.932651], [7.139847, 6.448512, 19.433895], [8.675068, 4.333895, 20.167983], [7.100285, 5.966538, 0.445992], [8.714998, 3.877892, 1.12034], [7.10827, 1.751601, 1.680023], [8.669808, 6.671303, 2.510409], [7.108389, 4.57087, 3.460411], [8.706335, 2.224049, 3.741349], [5.564984, 6.819074, 5.03058], [8.720162, 8.424012, 14.795484], [7.122534, 6.271472, 14.257234], [8.715989, 4.195891, 13.494095], [7.130149, 9.14411, 12.73725], [8.711435, 7.003567, 12.064239], [7.132585, 4.885058, 11.365303], [8.715648, 2.769714, 10.629091], [7.130266, 7.712483, 9.961371], [8.715384, 5.586742, 9.230572], [7.130113, 3.476994, 8.512654], [8.716267, 1.327862, 7.85726], [7.135154, 6.280058, 7.131096], [8.712751, 4.19782, 6.301939], [7.131588, 2.033226, 5.804699]]}, "relaxed_by_dft_angstrom": {"symbols": ["W", "W", "W", "W", "W", "Pt", "W", "W", "W", "W", "W", "W", "W", "W", "W", "W", "W", "W", "W", "W", "W", "W", "W", "W", "W", "W", "W", "W", "W", "W", "W", "W", "W", "W", "W", "W", "W", "W", "W", "W", "W", "W", "W", "W", "W", "W", "W", "W", "W", "W", "W", "W", "W", "W", "W", "W", "W", "W", "W", "W", "W", "W", "W", "W", "W", "W", "W", "W", "W", "W", "W", "W", "W", "W", "W", "W", "W", "W", "W", "W", "W", "W", "W", "W"], "cell": [[9.5064, 0.0, 0.0], [0.0, 7.085652, 0.0], [0.0, 3.306638, 20.520443]], "positions": [[4.028835, 3.556751, 15.569024], [0.762215, 7.98382, 16.873707], [2.397205, 5.608156, 16.448345], [0.694496, 3.634115, 18.145621], [2.296594, 8.5995, 18.922548], [0.704022, 6.339242, 19.243379], [2.307648, 4.332214, 20.154448], [0.692392, 5.963891, 0.470671], [2.266245, 3.864571, 1.114672], [0.703239, 1.740913, 1.65775], [2.23247, 6.661667, 2.513865], [0.739139, 4.54975, 3.448827], [2.336041, 2.231408, 3.743562], [8.870588, 6.812325, 5.015881], [2.38485, 8.462769, 14.80091], [0.810061, 6.301941, 14.242094], [2.404816, 4.205352, 13.477084], [0.821462, 9.149163, 12.736408], [2.41006, 7.01469, 12.06831], [0.827772, 4.898682, 11.367016], [2.413926, 2.780098, 10.62607], [0.832289, 7.723712, 9.959172], [2.41394, 5.598261, 9.227944], [0.83177, 3.490157, 8.513202], [2.425217, 1.339785, 7.858509], [0.86225, 6.291645, 7.131692], [2.408439, 4.211726, 6.298127], [0.828435, 2.04101, 5.808907], [7.174433, 3.557662, 15.551515], [3.899052, 8.094385, 16.882556], [5.500258, 5.735245, 17.22201], [3.85563, 3.649458, 18.128348], [5.469908, 8.568513, 18.911932], [3.865726, 6.434569, 19.441499], [5.45458, 4.341704, 20.159626], [3.867778, 5.950192, 0.455437], [5.458705, 3.860432, 1.148739], [3.871731, 1.728898, 1.689151], [5.391468, 6.652731, 2.516631], [3.910334, 4.545794, 3.471171], [5.512069, 2.21881, 3.750235], [2.527742, 6.818895, 5.022321], [5.561703, 8.446692, 14.817276], [3.980194, 6.309307, 14.260938], [5.576402, 4.214098, 13.478135], [3.991085, 9.152477, 12.740333], [5.576269, 7.012163, 12.072104], [3.993868, 4.899482, 11.365704], [5.582392, 2.781871, 10.632216], [4.002245, 7.723716, 9.963153], [5.582252, 5.596399, 9.224398], [4.00099, 3.490429, 8.509858], [5.594825, 1.342399, 7.855471], [4.031457, 6.292769, 7.135635], [5.576503, 4.212141, 6.295674], [3.996354, 2.039538, 5.808351], [0.837637, 3.518722, 15.577719], [7.128183, 8.076064, 16.883481], [8.674799, 5.611709, 16.464016], [7.025843, 3.63549, 18.117949], [8.649005, 8.599616, 18.91716], [7.077605, 6.425802, 19.433133], [8.60117, 4.324394, 20.151321], [7.026553, 5.946716, 0.452904], [8.641112, 3.863578, 1.110027], [7.043183, 1.72612, 1.686427], [8.556614, 6.650744, 2.512469], [7.07168, 4.541789, 3.458744], [8.691741, 2.225112, 3.742896], [5.702403, 6.819949, 5.017322], [8.739223, 8.46441, 14.806912], [7.149575, 6.30775, 14.262322], [8.748536, 4.207291, 13.474058], [7.159144, 9.151019, 12.738198], [8.744308, 7.015662, 12.067598], [7.165396, 4.899917, 11.366968], [8.75145, 2.780434, 10.625275], [7.168597, 7.722975, 9.962468], [8.751913, 5.598955, 9.226711], [7.169009, 3.490323, 8.510423], [8.763884, 1.339577, 7.857979], [7.199401, 6.293935, 7.138587], [8.746017, 4.213301, 6.297305], [7.169097, 2.042035, 5.806212]]}}], "run_times": ["r²SCAN equation of state in the DFT code (1 atoms): 12 s on 16 vCPUs (Intel Xeon).", "vibrations with the learned potential PET-OMat (128 atoms): 84 s on 16 vCPUs (AMD EPYC).", "search for sites, and vibrations, with the learned potential PET-OMat, 4 runs (84 to 128 atoms): 85 to 170 s each on 16 vCPUs (AMD EPYC, Intel Xeon).", "r²SCAN relaxation, 9 runs (84 to 128 atoms): 60 to 2,157 s each on 16 vCPUs (AMD EPYC, Intel Xeon).", "search for the boundary's structure with the learned potential PET-OMat, 3 runs (84 to 108 atoms): 39 to 58 s each on 16 vCPUs (AMD EPYC, Intel Xeon).", "r²SCAN relaxation, 3 runs (96 atoms): 114 to 237 s each on 60 vCPUs (AMD EPYC)."]}